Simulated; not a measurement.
{"material": "La in Al at 400 K", "family": "solutes at the grain boundaries of a chip's metals", "design": {"metal": "Al", "solute": "La", "kelvin": 400}, "subject": "A solute's segregation to high-angle grain boundaries of a metal", "method": "The DFT code: r²SCAN with PAW at 420 eV and Gaussian smearing of 0.2 eV, extrapolated to none, with spin where the host is Ni, and a starting spin on solutes that may keep one. One solute lies in a cube of 108 atoms, or at one of three high-angle boundaries in a periodic bicrystal of 88 to 100. The learned potential PET-OMat (or PET-MAD, for O and F in Ni) picks up to four sites at each, and DFT relaxes them. The boundaries' widths, the harmonic vibrations and the thermal expansion come from such a potential. White and Coghlan's isotherm combines the sites. Each energy is corrected, from DFT's stress, for the strain that the cell would release if the grain could swell or the boundary widen. The boundary's stiffness is the potential's.", "check_against_measurements": {"summary": "Fourteen pairs, eleven in Cu or Ni and one each in Al, Pt and Nb, were compared with tracer diffusion, Auger spectra, microanalysis and boundary energies (among them Divinski and co-workers' on Ag, Bi, Ge and Ni in Cu), whose methods can differ by 0.3 eV, and by 0.9 for Fe in Cu. The change between two solutes, which was tested only in Cu and Ni, was 0.28 eV off, against 0.46 for predicting no change (in Cu alone, 0.27 against 0.34), with 17 of 18 large changes in the right direction, and our values were on average 0.2 eV too strong, and up to 0.5, or 0.7 for Co in Nb, a metal that isn't offered because one of our boundaries in it is unsound. The measured values were about 0.6 of ours, so the error grows with the strength, and none stronger than −1.1 eV was checked outside Fe. In Fe, which isn't offered, ten pairs did worse than predicting no change (0.55 against 0.35). Six more pairs, whose measurements are probably only bounds, came out 0.2 to 0.7 eV stronger than those, and nothing checks a solute in Ag, the deepest site or the added volume. The clean boundaries' energies, which the reports print, failed a check against hot metals (0.92 J/m² in Cu, against 0.63).", "properties": {"free energy of segregation to the boundaries": {"bar": "missed, with an error in a change of 0.28 eV on the fourteen pairs that we picked after seeing the measurements and before calculating, which is just at the bar and beats the 0.46 of predicting no change, and of 0.47 eV, with 12 of 18 large changes in the right direction, under the rules as first written, where predicting no change gives 0.39", "least_change_taken_as_resolved": "0.55 eV"}}, "failed": {"a clean boundary's energy": "an error in a change of 0.60 in the logarithm, against a bar of 0.30 and 0.50 for predicting no change"}}, "limits": "Three ordered boundaries stand for a polycrystal's. The sites fill independently, so solutes neither attract nor repel one another, beyond their own images 7 to 10 Å away. Whether the solute would dissolve or precipitate isn't tested. A site is set aside if the boundary rebuilds around it and stays so without the solute. In the small cell one grain can slide about 1 Å towards a solute. Such sites are kept, and their number is rough. A solute with no preference comes out near −0.05 eV, since the sites that are counted can make several monolayers. A solute with spin starts from one state in each cell, and no lower one is sought. In test cells of non-magnetic metals, of which only Cu's had a grain boundary, other starts lowered none by more than 0.13 eV, except Co in Au (0.7 eV).", "values": [{"property": "volume that one dissolved atom adds", "value": 27.032, "unit": "Å³"}, {"property": "free energy of segregation to the boundaries", "value": -1.858, "unit": "eV"}, {"property": "segregation energy at the deepest site that was calculated", "value": -2.381, "unit": "eV"}], "free_energy_of_segregation_eV_by_kelvin": {"400": -1.858, "500": -1.807, "600": -1.757, "700": -1.707, "800": -1.658, "900": -1.61}, "report": "Al is fcc here, with a = 3.993 Å and a bulk modulus of 92 GPa.\nIn the grain, La (in place of one Al, 12 neighbours at 2.99 Å and the next at 3.95) changes the volume by +27.03 Å³, or +170% of one Al atom's. The learned potential PET-OMat relaxed that cell, and r²SCAN relaxed it further.\nThe energy to move one La from the grain to each site, without vibrations, so that a negative one attracts it. The learned potential PET-OMat picked and first relaxed these sites, and r²SCAN in the DFT code relaxed them further wherever its forces asked for that. A site's number names a place in that clean boundary, and is the same for every solute in this metal. Its count can take in other sites that are nearly alike.\n  Σ5(210) tilt, clean 0.66 J/m² at 0 K:\n    -2.38 eV, counted as 5.6 sites/nm² (in place of one Al, 1.3 Å from site 1, with like sites only 2.54 Å apart, 20 neighbours at 3.09–4.22 Å and the next at 4.80)\n    -2.03 eV, counted as 5.6 sites/nm² (in place of one Al, 0.8 Å from site 3, 18 neighbours at 3.05–4.09 Å and the next at 4.69)\n    -2.01 eV, counted as 5.6 sites/nm² (in place of one Al, 0.8 Å from site 3, 18 neighbours at 3.04–4.09 Å and the next at 4.65)\n    -1.86 eV, counted as 5.6 sites/nm² (interstitial, 15 neighbours at 3.04–3.46 Å and the next at 4.04)\n    Sites set aside, since the metal stayed rebuilt in the potential once the solute was gone: 2.\n  Σ9(221) tilt, clean 0.61 J/m² at 0 K:\n    -2.09 eV, counted as 8.4 sites/nm² (in place of one Al, 0.4 Å from site 5, with like sites only 2.82 Å apart, 14 neighbours at 3.06–3.33 Å and the next at 4.24)\n    -2.07 eV, counted as 4.2 sites/nm² (in place of one Al, 0.9 Å from site 2, with like sites only 2.82 Å apart, 15 neighbours at 3.03–3.62 Å and the next at 4.28), with an unstable mode in the potential\n    -1.92 eV, counted as 4.2 sites/nm² (in place of one Al, 0.9 Å from site 3, with like sites only 2.82 Å apart, 15 neighbours at 3.03–3.56 Å and the next at 4.31)\n    -1.79 eV, counted as 4.2 sites/nm² (interstitial, with like sites only 2.74 Å apart, 17 neighbours at 3.15–3.85 Å and the next at 4.35)\n    Sites set aside, since the metal stayed rebuilt in the potential once the solute was gone: 1.\n  Σ5(100) twist, clean 0.49 J/m² at 0 K:\n    -1.34 eV, counted as 5.0 sites/nm² (in place of one Al, with the grains slid, 12 neighbours at 3.06–3.11 Å and the next at 3.83)\n    Sites set aside, since the metal stayed rebuilt in the potential once the solute was gone: 1.\nTo the three boundaries together, at 400 K and a quarter of a monolayer, the free energy of segregation is -1.86 eV. It would be -2.07 without the vibrations and thermal expansion, which are the learned potential's, on the structures that it relaxed.\nThe isotherm gives every solute a lone atom's energy, even on neighbouring sites. If only every second one could fill where like sites are marked as close, and no site but those listed, the free energy would be -1.79 eV.", "cells": [{"cell": "clean grain", "dft_version": "0.2.0", "k_mesh": [8, 8, 8], "energy_eV": -58364.29508489518, "stress_GPa": [[-0.036, 0.0, -0.0], [0.0, -0.036, 0.0], [-0.0, 0.0, -0.036]], "total_site_moment_bohr_magnetons": 0.0, "start_made_by": "the ideal lattice", "start_angstrom": {"symbols": ["Al", "Al", "Al", "Al", "Al", "Al", "Al", "Al", "Al", "Al", "Al", "Al", "Al", "Al", "Al", "Al", "Al", "Al", "Al", "Al", "Al", "Al", "Al", "Al", "Al", "Al", "Al", "Al", "Al", "Al", "Al", "Al", "Al", "Al", "Al", "Al", "Al", "Al", "Al", "Al", "Al", "Al", "Al", "Al", "Al", "Al", "Al", "Al", "Al", "Al", "Al", "Al", "Al", "Al", "Al", "Al", "Al", "Al", "Al", "Al", "Al", "Al", "Al", "Al", "Al", "Al", "Al", "Al", "Al", "Al", "Al", "Al", "Al", "Al", "Al", "Al", "Al", "Al", "Al", "Al", "Al", "Al", "Al", "Al", "Al", "Al", "Al", "Al", "Al", "Al", "Al", "Al", "Al", "Al", "Al", "Al", "Al", "Al", "Al", "Al", "Al", "Al", "Al", "Al", "Al", "Al", "Al", "Al"], "cell": [[11.9796, 0.0, 0.0], [0.0, 11.9796, 0.0], [0.0, 0.0, 11.9796]], "positions": [[0.0, 0.0, 0.0], [0.0, 1.9966, 1.9966], [1.9966, 0.0, 1.9966], [1.9966, 1.9966, 0.0], [0.0, 0.0, 3.9932], [0.0, 1.9966, 5.9898], [1.9966, 0.0, 5.9898], [1.9966, 1.9966, 3.9932], [0.0, 0.0, 7.9864], [0.0, 1.9966, 9.983], [1.9966, 0.0, 9.983], [1.9966, 1.9966, 7.9864], [0.0, 3.9932, 0.0], [0.0, 5.9898, 1.9966], [1.9966, 3.9932, 1.9966], [1.9966, 5.9898, 0.0], [0.0, 3.9932, 3.9932], [0.0, 5.9898, 5.9898], [1.9966, 3.9932, 5.9898], [1.9966, 5.9898, 3.9932], [0.0, 3.9932, 7.9864], [0.0, 5.9898, 9.983], [1.9966, 3.9932, 9.983], [1.9966, 5.9898, 7.9864], [0.0, 7.9864, 0.0], [0.0, 9.983, 1.9966], [1.9966, 7.9864, 1.9966], [1.9966, 9.983, 0.0], [0.0, 7.9864, 3.9932], [0.0, 9.983, 5.9898], [1.9966, 7.9864, 5.9898], [1.9966, 9.983, 3.9932], [0.0, 7.9864, 7.9864], [0.0, 9.983, 9.983], [1.9966, 7.9864, 9.983], [1.9966, 9.983, 7.9864], [3.9932, 0.0, 0.0], [3.9932, 1.9966, 1.9966], [5.9898, 0.0, 1.9966], [5.9898, 1.9966, 0.0], [3.9932, 0.0, 3.9932], [3.9932, 1.9966, 5.9898], [5.9898, 0.0, 5.9898], [5.9898, 1.9966, 3.9932], [3.9932, 0.0, 7.9864], [3.9932, 1.9966, 9.983], [5.9898, 0.0, 9.983], [5.9898, 1.9966, 7.9864], [3.9932, 3.9932, 0.0], [3.9932, 5.9898, 1.9966], [5.9898, 3.9932, 1.9966], [5.9898, 5.9898, 0.0], [3.9932, 3.9932, 3.9932], [3.9932, 5.9898, 5.9898], [5.9898, 3.9932, 5.9898], [5.9898, 5.9898, 3.9932], [3.9932, 3.9932, 7.9864], [3.9932, 5.9898, 9.983], [5.9898, 3.9932, 9.983], [5.9898, 5.9898, 7.9864], [3.9932, 7.9864, 0.0], [3.9932, 9.983, 1.9966], [5.9898, 7.9864, 1.9966], [5.9898, 9.983, 0.0], [3.9932, 7.9864, 3.9932], [3.9932, 9.983, 5.9898], [5.9898, 7.9864, 5.9898], [5.9898, 9.983, 3.9932], [3.9932, 7.9864, 7.9864], [3.9932, 9.983, 9.983], [5.9898, 7.9864, 9.983], [5.9898, 9.983, 7.9864], [7.9864, 0.0, 0.0], [7.9864, 1.9966, 1.9966], [9.983, 0.0, 1.9966], [9.983, 1.9966, 0.0], [7.9864, 0.0, 3.9932], [7.9864, 1.9966, 5.9898], [9.983, 0.0, 5.9898], [9.983, 1.9966, 3.9932], [7.9864, 0.0, 7.9864], [7.9864, 1.9966, 9.983], [9.983, 0.0, 9.983], [9.983, 1.9966, 7.9864], [7.9864, 3.9932, 0.0], [7.9864, 5.9898, 1.9966], [9.983, 3.9932, 1.9966], [9.983, 5.9898, 0.0], [7.9864, 3.9932, 3.9932], [7.9864, 5.9898, 5.9898], [9.983, 3.9932, 5.9898], [9.983, 5.9898, 3.9932], [7.9864, 3.9932, 7.9864], [7.9864, 5.9898, 9.983], [9.983, 3.9932, 9.983], [9.983, 5.9898, 7.9864], [7.9864, 7.9864, 0.0], [7.9864, 9.983, 1.9966], [9.983, 7.9864, 1.9966], [9.983, 9.983, 0.0], [7.9864, 7.9864, 3.9932], [7.9864, 9.983, 5.9898], [9.983, 7.9864, 5.9898], [9.983, 9.983, 3.9932], [7.9864, 7.9864, 7.9864], [7.9864, 9.983, 9.983], [9.983, 7.9864, 9.983], [9.983, 9.983, 7.9864]]}, "relaxed_by_dft_angstrom": {"symbols": ["Al", "Al", "Al", "Al", "Al", "Al", "Al", "Al", "Al", "Al", "Al", "Al", "Al", "Al", "Al", "Al", "Al", "Al", "Al", "Al", "Al", "Al", "Al", "Al", "Al", "Al", "Al", "Al", "Al", "Al", "Al", "Al", "Al", "Al", "Al", "Al", "Al", "Al", "Al", "Al", "Al", "Al", "Al", "Al", "Al", "Al", "Al", "Al", "Al", "Al", "Al", "Al", "Al", "Al", "Al", "Al", "Al", "Al", "Al", "Al", "Al", "Al", "Al", "Al", "Al", "Al", "Al", "Al", "Al", "Al", "Al", "Al", "Al", "Al", "Al", "Al", "Al", "Al", "Al", "Al", "Al", "Al", "Al", "Al", "Al", "Al", "Al", "Al", "Al", "Al", "Al", "Al", "Al", "Al", "Al", "Al", "Al", "Al", "Al", "Al", "Al", "Al", "Al", "Al", "Al", "Al", "Al", "Al"], "cell": [[11.9796, 0.0, 0.0], [0.0, 11.9796, 0.0], [0.0, 0.0, 11.9796]], "positions": [[0.0, 0.0, -0.0], [0.0, 1.9966, 1.9966], [1.9966, 0.0, 1.9966], [1.9966, 1.9966, -0.0], [0.0, 0.0, 3.9932], [0.0, 1.9966, 5.9898], [1.9966, 0.0, 5.9898], [1.9966, 1.9966, 3.9932], [0.0, 0.0, 7.9864], [0.0, 1.9966, 9.983], [1.9966, 0.0, 9.983], [1.9966, 1.9966, 7.9864], [0.0, 3.9932, -0.0], [0.0, 5.9898, 1.9966], [1.9966, 3.9932, 1.9966], [1.9966, 5.9898, -0.0], [0.0, 3.9932, 3.9932], [0.0, 5.9898, 5.9898], [1.9966, 3.9932, 5.9898], [1.9966, 5.9898, 3.9932], [0.0, 3.9932, 7.9864], [0.0, 5.9898, 9.983], [1.9966, 3.9932, 9.983], [1.9966, 5.9898, 7.9864], [0.0, 7.9864, -0.0], [0.0, 9.983, 1.9966], [1.9966, 7.9864, 1.9966], [1.9966, 9.983, -0.0], [0.0, 7.9864, 3.9932], [0.0, 9.983, 5.9898], [1.9966, 7.9864, 5.9898], [1.9966, 9.983, 3.9932], [0.0, 7.9864, 7.9864], [0.0, 9.983, 9.983], [1.9966, 7.9864, 9.983], [1.9966, 9.983, 7.9864], [3.9932, 0.0, -0.0], [3.9932, 1.9966, 1.9966], [5.9898, 0.0, 1.9966], [5.9898, 1.9966, -0.0], [3.9932, 0.0, 3.9932], [3.9932, 1.9966, 5.9898], [5.9898, 0.0, 5.9898], [5.9898, 1.9966, 3.9932], [3.9932, 0.0, 7.9864], [3.9932, 1.9966, 9.983], [5.9898, 0.0, 9.983], [5.9898, 1.9966, 7.9864], [3.9932, 3.9932, -0.0], [3.9932, 5.9898, 1.9966], [5.9898, 3.9932, 1.9966], [5.9898, 5.9898, -0.0], [3.9932, 3.9932, 3.9932], [3.9932, 5.9898, 5.9898], [5.9898, 3.9932, 5.9898], [5.9898, 5.9898, 3.9932], [3.9932, 3.9932, 7.9864], [3.9932, 5.9898, 9.983], [5.9898, 3.9932, 9.983], [5.9898, 5.9898, 7.9864], [3.9932, 7.9864, -0.0], [3.9932, 9.983, 1.9966], [5.9898, 7.9864, 1.9966], [5.9898, 9.983, -0.0], [3.9932, 7.9864, 3.9932], [3.9932, 9.983, 5.9898], [5.9898, 7.9864, 5.9898], [5.9898, 9.983, 3.9932], [3.9932, 7.9864, 7.9864], [3.9932, 9.983, 9.983], [5.9898, 7.9864, 9.983], [5.9898, 9.983, 7.9864], [7.9864, 0.0, -0.0], [7.9864, 1.9966, 1.9966], [9.983, 0.0, 1.9966], [9.983, 1.9966, -0.0], [7.9864, 0.0, 3.9932], [7.9864, 1.9966, 5.9898], [9.983, 0.0, 5.9898], [9.983, 1.9966, 3.9932], [7.9864, 0.0, 7.9864], [7.9864, 1.9966, 9.983], [9.983, 0.0, 9.983], [9.983, 1.9966, 7.9864], [7.9864, 3.9932, -0.0], [7.9864, 5.9898, 1.9966], [9.983, 3.9932, 1.9966], [9.983, 5.9898, -0.0], [7.9864, 3.9932, 3.9932], [7.9864, 5.9898, 5.9898], [9.983, 3.9932, 5.9898], [9.983, 5.9898, 3.9932], [7.9864, 3.9932, 7.9864], [7.9864, 5.9898, 9.983], [9.983, 3.9932, 9.983], [9.983, 5.9898, 7.9864], [7.9864, 7.9864, -0.0], [7.9864, 9.983, 1.9966], [9.983, 7.9864, 1.9966], [9.983, 9.983, -0.0], [7.9864, 7.9864, 3.9932], [7.9864, 9.983, 5.9898], [9.983, 7.9864, 5.9898], [9.983, 9.983, 3.9932], [7.9864, 7.9864, 7.9864], [7.9864, 9.983, 9.983], [9.983, 7.9864, 9.983], [9.983, 9.983, 7.9864]]}}, {"cell": "grain with one La", "site": "in place of one Al, 12 neighbours at 2.99 Å and the next at 3.95", "energy_from_the_grain_eV": 0.0, "k_mesh": [8, 8, 8], "energy_eV": -64087.66141738026, "stress_GPa": [[-1.4794, -0.0, -0.0], [-0.0, -1.4794, -0.0], [-0.0, -0.0, -1.4794]], "total_site_moment_bohr_magnetons": 0.0, "start_made_by": "relaxation in the learned potential PET-OMat", "start_angstrom": {"symbols": ["La", "Al", "Al", "Al", "Al", "Al", "Al", "Al", "Al", "Al", "Al", "Al", "Al", "Al", "Al", "Al", "Al", "Al", "Al", "Al", "Al", "Al", "Al", "Al", "Al", "Al", "Al", "Al", "Al", "Al", "Al", "Al", "Al", "Al", "Al", "Al", "Al", "Al", "Al", "Al", "Al", "Al", "Al", "Al", "Al", "Al", "Al", "Al", "Al", "Al", "Al", "Al", "Al", "Al", "Al", "Al", "Al", "Al", "Al", "Al", "Al", "Al", "Al", "Al", "Al", "Al", "Al", "Al", "Al", "Al", "Al", "Al", "Al", "Al", "Al", "Al", "Al", "Al", "Al", "Al", "Al", "Al", "Al", "Al", "Al", "Al", "Al", "Al", "Al", "Al", "Al", "Al", "Al", "Al", "Al", "Al", "Al", "Al", "Al", "Al", "Al", "Al", "Al", "Al", "Al", "Al", "Al", "Al"], "cell": [[11.9796, 0.0, 0.0], [0.0, 11.9796, 0.0], [0.0, 0.0, 11.9796]], "positions": [[0.001141, 0.002503, 0.005775], [0.001141, 2.125204, 2.128476], [2.123842, 0.002503, 2.128476], [2.123842, 2.125204, 0.005775], [0.001141, 0.002503, 3.98376], [0.001141, 1.992484, 5.995575], [1.991122, 0.002503, 5.995575], [2.024709, 2.026071, 4.036186], [0.001141, 0.002503, 8.00739], [0.001141, 2.125204, 9.862675], [2.123842, 0.002503, 9.862675], [2.024709, 2.026071, 7.954964], [0.001141, 3.980488, 0.005775], [0.001141, 5.992303, 1.995756], [2.024709, 4.032914, 2.029343], [1.991122, 5.992303, 0.005775], [0.001141, 4.026349, 4.029621], [0.001141, 5.992303, 5.995575], [1.997438, 4.001566, 5.995575], [1.997438, 5.992303, 4.004839], [0.001141, 4.026349, 7.961529], [0.001141, 5.992303, 9.995394], [2.024709, 4.032914, 9.961807], [1.997438, 5.992303, 7.986312], [0.001141, 8.004118, 0.005775], [0.001141, 9.859402, 2.128476], [2.024709, 7.951692, 2.029343], [2.123842, 9.859402, 0.005775], [0.001141, 7.958257, 4.029621], [0.001141, 9.992122, 5.995575], [1.997438, 7.98304, 5.995575], [2.024709, 9.958535, 4.036186], [0.001141, 7.958257, 7.961529], [0.001141, 9.859402, 9.862675], [2.024709, 7.951692, 9.961807], [2.024709, 9.958535, 7.954964], [3.979126, 0.002503, 0.005775], [4.031552, 2.026071, 2.029343], [5.990941, 0.002503, 1.995756], [5.990941, 1.992484, 0.005775], [4.024987, 0.002503, 4.029621], [4.000205, 1.9988, 5.995575], [5.990941, 0.002503, 5.995575], [5.990941, 1.9988, 4.004839], [4.024987, 0.002503, 7.961529], [4.031552, 2.026071, 9.961807], [5.990941, 0.002503, 9.995394], [5.990941, 1.9988, 7.986312], [4.024987, 4.026349, 0.005775], [4.000205, 5.992303, 2.002072], [5.990941, 4.001566, 2.002072], [5.990941, 5.992303, 0.005775], [4.006804, 4.008166, 4.011438], [3.990874, 5.992303, 5.995575], [5.990941, 3.992236, 5.995575], [5.990941, 5.992303, 3.995508], [4.006804, 4.008166, 7.979713], [4.000205, 5.992303, 9.989079], [5.990941, 4.001566, 9.989079], [5.990941, 5.992303, 7.995642], [4.024987, 7.958257, 0.005775], [4.031552, 9.958535, 2.029343], [5.990941, 7.98304, 2.002072], [5.990941, 9.992122, 0.005775], [4.006804, 7.976441, 4.011438], [4.000205, 9.985806, 5.995575], [5.990941, 7.99237, 5.995575], [5.990941, 9.985806, 4.004839], [4.006804, 7.976441, 7.979713], [4.031552, 9.958535, 9.961807], [5.990941, 7.98304, 9.989079], [5.990941, 9.985806, 7.986312], [8.002756, 0.002503, 0.005775], [7.95033, 2.026071, 2.029343], [9.858041, 0.002503, 2.128476], [9.858041, 2.125204, 0.005775], [7.956895, 0.002503, 4.029621], [7.981678, 1.9988, 5.995575], [9.99076, 0.002503, 5.995575], [9.957173, 2.026071, 4.036186], [7.956895, 0.002503, 7.961529], [7.95033, 2.026071, 9.961807], [9.858041, 0.002503, 9.862675], [9.957173, 2.026071, 7.954964], [7.956895, 4.026349, 0.005775], [7.981678, 5.992303, 2.002072], [9.957173, 4.032914, 2.029343], [9.99076, 5.992303, 0.005775], [7.975079, 4.008166, 4.011438], [7.991008, 5.992303, 5.995575], [9.984445, 4.001566, 5.995575], [9.984445, 5.992303, 4.004839], [7.975079, 4.008166, 7.979713], [7.981678, 5.992303, 9.989079], [9.957173, 4.032914, 9.961807], [9.984445, 5.992303, 7.986312], [7.956895, 7.958257, 0.005775], [7.95033, 9.958535, 2.029343], [9.957173, 7.951692, 2.029343], [9.858041, 9.859402, 0.005775], [7.975079, 7.976441, 4.011438], [7.981678, 9.985806, 5.995575], [9.984445, 7.98304, 5.995575], [9.957173, 9.958535, 4.036186], [7.975079, 7.976441, 7.979713], [7.95033, 9.958535, 9.961807], [9.957173, 7.951692, 9.961807], [9.957173, 9.958535, 7.954964]]}, "relaxed_by_dft_angstrom": {"symbols": ["La", "Al", "Al", "Al", "Al", "Al", "Al", "Al", "Al", "Al", "Al", "Al", "Al", "Al", "Al", "Al", "Al", "Al", "Al", "Al", "Al", "Al", "Al", "Al", "Al", "Al", "Al", "Al", "Al", "Al", "Al", "Al", "Al", "Al", "Al", "Al", "Al", "Al", "Al", "Al", "Al", "Al", "Al", "Al", "Al", "Al", "Al", "Al", "Al", "Al", "Al", "Al", "Al", "Al", "Al", "Al", "Al", "Al", "Al", "Al", "Al", "Al", "Al", "Al", "Al", "Al", "Al", "Al", "Al", "Al", "Al", "Al", "Al", "Al", "Al", "Al", "Al", "Al", "Al", "Al", "Al", "Al", "Al", "Al", "Al", "Al", "Al", "Al", "Al", "Al", "Al", "Al", "Al", "Al", "Al", "Al", "Al", "Al", "Al", "Al", "Al", "Al", "Al", "Al", "Al", "Al", "Al", "Al"], "cell": [[11.9796, 0.0, 0.0], [0.0, 11.9796, 0.0], [0.0, 0.0, 11.9796]], "positions": [[0.001141, 0.002503, 0.005775], [0.001141, 2.115475, 2.118747], [2.114113, 0.002503, 2.118747], [2.114113, 2.115475, 0.005775], [0.001141, 0.002503, 3.95994], [0.001141, 1.992802, 5.995575], [1.99144, 0.002503, 5.995575], [2.019474, 2.020836, 4.033167], [0.001141, 0.002503, 8.03121], [0.001141, 2.115475, 9.872403], [2.114113, 0.002503, 9.872403], [2.019474, 2.020836, 7.957984], [0.001141, 3.956668, 0.005775], [0.001141, 5.992303, 1.996074], [2.019474, 4.029895, 2.024108], [1.99144, 5.992303, 0.005775], [0.001141, 4.026693, 4.029965], [0.001141, 5.992303, 5.995575], [2.000711, 4.00451, 5.995575], [2.000711, 5.992303, 4.007782], [0.001141, 4.026693, 7.961185], [0.001141, 5.992303, 9.995076], [2.019474, 4.029895, 9.967043], [2.000711, 5.992303, 7.983368], [0.001141, 8.027938, 0.005775], [0.001141, 9.869131, 2.118747], [2.019474, 7.954711, 2.024108], [2.114113, 9.869131, 0.005775], [0.001141, 7.957913, 4.029965], [0.001141, 9.991804, 5.995575], [2.000711, 7.980096, 5.995575], [2.019474, 9.96377, 4.033167], [0.001141, 7.957913, 7.961185], [0.001141, 9.869131, 9.872403], [2.019474, 7.954711, 9.967043], [2.019474, 9.96377, 7.957984], [3.955306, 0.002503, 0.005775], [4.028533, 2.020836, 2.024108], [5.990941, 0.002503, 1.996074], [5.990941, 1.992802, 0.005775], [4.025331, 0.002503, 4.029965], [4.003148, 2.002073, 5.995575], [5.990941, 0.002503, 5.995575], [5.990941, 2.002073, 4.007782], [4.025331, 0.002503, 7.961185], [4.028533, 2.020836, 9.967043], [5.990941, 0.002503, 9.995076], [5.990941, 2.002073, 7.983368], [4.025331, 4.026693, 0.005775], [4.003148, 5.992303, 2.005345], [5.990941, 4.00451, 2.005345], [5.990941, 5.992303, 0.005775], [4.004266, 4.005628, 4.0089], [3.993203, 5.992303, 5.995575], [5.990941, 3.994565, 5.995575], [5.990941, 5.992303, 3.997837], [4.004266, 4.005628, 7.98225], [4.003148, 5.992303, 9.985805], [5.990941, 4.00451, 9.985805], [5.990941, 5.992303, 7.993313], [4.025331, 7.957913, 0.005775], [4.028533, 9.96377, 2.024108], [5.990941, 7.980096, 2.005345], [5.990941, 9.991804, 0.005775], [4.004266, 7.978978, 4.0089], [4.003148, 9.982533, 5.995575], [5.990941, 7.990041, 5.995575], [5.990941, 9.982533, 4.007782], [4.004266, 7.978978, 7.98225], [4.028533, 9.96377, 9.967043], [5.990941, 7.980096, 9.985805], [5.990941, 9.982533, 7.983368], [8.026576, 0.002503, 0.005775], [7.95335, 2.020836, 2.024108], [9.867769, 0.002503, 2.118747], [9.867769, 2.115475, 0.005775], [7.956551, 0.002503, 4.029965], [7.978734, 2.002073, 5.995575], [9.990442, 0.002503, 5.995575], [9.962409, 2.020836, 4.033167], [7.956551, 0.002503, 7.961185], [7.95335, 2.020836, 9.967043], [9.867769, 0.002503, 9.872403], [9.962409, 2.020836, 7.957984], [7.956551, 4.026693, 0.005775], [7.978734, 5.992303, 2.005345], [9.962409, 4.029895, 2.024108], [9.990442, 5.992303, 0.005775], [7.977616, 4.005628, 4.0089], [7.988679, 5.992303, 5.995575], [9.981171, 4.00451, 5.995575], [9.981171, 5.992303, 4.007782], [7.977616, 4.005628, 7.98225], [7.978734, 5.992303, 9.985805], [9.962409, 4.029895, 9.967043], [9.981171, 5.992303, 7.983368], [7.956551, 7.957913, 0.005775], [7.95335, 9.96377, 2.024108], [9.962409, 7.954711, 2.024108], [9.867769, 9.869131, 0.005775], [7.977616, 7.978978, 4.0089], [7.978734, 9.982533, 5.995575], [9.981171, 7.980096, 5.995575], [9.962409, 9.96377, 4.033167], [7.977616, 7.978978, 7.98225], [7.95335, 9.96377, 9.967043], [9.962409, 7.954711, 9.967043], [9.962409, 9.96377, 7.957984]]}}, {"cell": "clean Σ5(210) tilt boundary", "dft_version": "0.2.0", "k_mesh": [6, 6, 3], "energy_eV": -47550.19484533505, "stress_GPa": [[1.1474, -0.0081, -0.0305], [-0.0081, 1.0438, -0.0202], [-0.0305, -0.0202, -0.1638]], "total_site_moment_bohr_magnetons": 0.0, "start_made_by": "relaxation in the learned potential PET-OMat", "start_angstrom": {"symbols": ["Al", "Al", "Al", "Al", "Al", "Al", "Al", "Al", "Al", "Al", "Al", "Al", "Al", "Al", "Al", "Al", "Al", "Al", "Al", "Al", "Al", "Al", "Al", "Al", "Al", "Al", "Al", "Al", "Al", "Al", "Al", "Al", "Al", "Al", "Al", "Al", "Al", "Al", "Al", "Al", "Al", "Al", "Al", "Al", "Al", "Al", "Al", "Al", "Al", "Al", "Al", "Al", "Al", "Al", "Al", "Al", "Al", "Al", "Al", "Al", "Al", "Al", "Al", "Al", "Al", "Al", "Al", "Al", "Al", "Al", "Al", "Al", "Al", "Al", "Al", "Al", "Al", "Al", "Al", "Al", "Al", "Al", "Al", "Al", "Al", "Al", "Al", "Al"], "cell": [[7.9864, 0.0, 0.0], [0.0, 8.929067, 0.0], [1.963323, -0.967316, 20.647925]], "positions": [[3.969121, 7.983656, 16.327994], [3.970422, 5.319845, 17.03033], [1.972177, 7.093885, 17.963649], [1.97211, 4.444408, 18.904418], [3.968736, 6.201106, 19.753597], [9.958331, -0.945847, 20.659217], [2.005004, 1.803582, 0.916911], [4.00163, 3.560279, 1.76609], [4.001562, 0.910802, 2.706859], [2.003317, 2.684842, 3.640178], [2.004619, 0.021032, 4.342514], [1.979569, 6.159783, 15.052795], [3.98274, 8.010216, 13.777139], [1.985715, 0.882248, 13.066823], [1.986866, 7.1207, 12.142896], [3.984285, 0.014464, 11.191094], [7.97837, 6.23461, 10.335254], [1.989455, 7.990224, 9.479414], [3.986874, 0.883988, 8.527612], [3.988024, 7.122439, 7.603685], [1.990999, -0.005528, 6.893369], [3.99417, 1.844905, 5.617713], [5.965721, 3.519122, 16.327994], [5.967022, 0.855312, 17.03033], [3.968777, 2.629352, 17.963649], [3.96871, -0.020125, 18.904418], [5.965336, 1.736572, 19.753597], [3.968531, 3.518686, 20.659217], [4.001604, 6.268115, 0.916911], [5.99823, 8.024813, 1.76609], [5.998162, 5.375336, 2.706859], [3.999917, 7.149376, 3.640178], [4.001219, 4.485565, 4.342514], [3.976169, 1.695249, 15.052795], [5.97934, 3.545683, 13.777139], [3.982315, 5.346782, 13.066823], [3.983466, 2.656167, 12.142896], [5.980885, 4.478997, 11.191094], [1.98857, 1.770077, 10.335254], [3.986055, 3.52569, 9.479414], [5.983474, 5.348521, 8.527612], [5.984624, 2.657906, 7.603685], [3.987599, 4.459005, 6.893369], [5.99077, 6.309438, 5.617713], [7.962321, 7.983656, 16.327994], [7.963622, 5.319845, 17.03033], [5.965377, 7.093885, 17.963649], [5.96531, 4.444408, 18.904418], [7.961936, 6.201106, 19.753597], [5.965131, -0.945847, 20.659217], [5.998204, 1.803582, 0.916911], [7.99483, 3.560279, 1.76609], [7.994762, 0.910802, 2.706859], [5.996517, 2.684842, 3.640178], [5.997819, 0.021032, 4.342514], [5.972769, 6.159783, 15.052795], [7.97594, 8.010216, 13.777139], [5.978915, 0.882248, 13.066823], [5.980066, 7.1207, 12.142896], [7.977485, 0.014464, 11.191094], [3.98517, 6.23461, 10.335254], [5.982655, 7.990224, 9.479414], [7.980074, 0.883988, 8.527612], [7.981224, 7.122439, 7.603685], [5.984199, -0.005528, 6.893369], [7.98737, 1.844905, 5.617713], [1.972521, 3.519122, 16.327994], [1.973822, 0.855312, 17.03033], [7.961977, 2.629352, 17.963649], [7.96191, -0.020125, 18.904418], [1.972136, 1.736572, 19.753597], [7.961731, 3.518686, 20.659217], [7.994804, 6.268115, 0.916911], [2.00503, 8.024813, 1.76609], [2.004962, 5.375336, 2.706859], [7.993117, 7.149376, 3.640178], [7.994419, 4.485565, 4.342514], [7.969369, 1.695249, 15.052795], [1.98614, 3.545683, 13.777139], [7.975515, 5.346782, 13.066823], [7.976666, 2.656167, 12.142896], [1.987685, 4.478997, 11.191094], [5.98177, 1.770077, 10.335254], [7.979255, 3.52569, 9.479414], [1.990274, 5.348521, 8.527612], [1.991424, 2.657906, 7.603685], [7.980799, 4.459005, 6.893369], [1.99757, 6.309438, 5.617713]]}, "relaxed_by_dft_angstrom": {"symbols": ["Al", "Al", "Al", "Al", "Al", "Al", "Al", "Al", "Al", "Al", "Al", "Al", "Al", "Al", "Al", "Al", "Al", "Al", "Al", "Al", "Al", "Al", "Al", "Al", "Al", "Al", "Al", "Al", "Al", "Al", "Al", "Al", "Al", "Al", "Al", "Al", "Al", "Al", "Al", "Al", "Al", "Al", "Al", "Al", "Al", "Al", "Al", "Al", "Al", "Al", "Al", "Al", "Al", "Al", "Al", "Al", "Al", "Al", "Al", "Al", "Al", "Al", "Al", "Al", "Al", "Al", "Al", "Al", "Al", "Al", "Al", "Al", "Al", "Al", "Al", "Al", "Al", "Al", "Al", "Al", "Al", "Al", "Al", "Al", "Al", "Al", "Al", "Al"], "cell": [[7.9864, 0.0, 0.0], [0.0, 8.929067, 0.0], [1.963323, -0.967316, 20.647925]], "positions": [[3.97259, 7.97898, 16.325213], [3.972203, 5.308927, 17.015453], [1.974022, 7.07277, 17.953382], [1.972997, 4.421212, 18.898987], [3.969067, 6.188509, 19.753048], [9.958331, -0.945848, 20.659217], [2.004673, 1.816178, 0.91746], [4.000743, 3.583476, 1.771521], [3.999718, 0.931918, 2.717126], [2.001537, 2.695761, 3.655055], [2.00115, 0.025707, 4.345295], [1.978063, 6.17674, 15.056726], [3.980667, 8.007582, 13.782592], [1.9841, 0.87279, 13.089037], [1.985766, 7.104908, 12.143829], [3.983712, 0.001213, 11.19996], [7.97837, 6.234611, 10.335254], [1.990027, 8.003474, 9.470548], [3.987973, 0.89978, 8.526679], [3.98964, 7.131898, 7.581471], [1.993072, -0.002894, 6.887916], [3.995676, 1.827947, 5.613782], [5.96919, 3.514447, 16.325213], [5.968803, 0.844393, 17.015453], [3.970622, 2.608236, 17.953382], [3.969597, -0.043322, 18.898987], [5.965667, 1.723976, 19.753048], [3.968531, 3.518686, 20.659217], [4.001273, 6.280712, 0.91746], [5.997343, 8.04801, 1.771521], [5.996318, 5.396451, 2.717126], [3.998137, 7.160294, 3.655055], [3.99775, 4.490241, 4.345295], [3.974663, 1.712207, 15.056726], [5.977267, 3.543048, 13.782592], [3.9807, 5.337323, 13.089037], [3.982366, 2.640374, 12.143829], [5.980312, 4.465747, 11.19996], [1.98857, 1.770077, 10.335254], [3.986627, 3.538941, 9.470548], [5.984573, 5.364313, 8.526679], [5.98624, 2.667364, 7.581471], [3.989672, 4.461639, 6.887916], [5.992276, 6.292481, 5.613782], [7.96579, 7.97898, 16.325213], [7.965403, 5.308927, 17.015453], [5.967222, 7.07277, 17.953382], [5.966197, 4.421212, 18.898987], [7.962267, 6.188509, 19.753048], [5.965131, -0.945848, 20.659217], [5.997873, 1.816178, 0.91746], [7.993943, 3.583476, 1.771521], [7.992918, 0.931918, 2.717126], [5.994737, 2.695761, 3.655055], [5.99435, 0.025707, 4.345295], [5.971263, 6.17674, 15.056726], [7.973867, 8.007582, 13.782592], [5.9773, 0.87279, 13.089037], [5.978966, 7.104908, 12.143829], [7.976912, 0.001213, 11.19996], [3.98517, 6.234611, 10.335254], [5.983227, 8.003474, 9.470548], [7.981173, 0.89978, 8.526679], [7.98284, 7.131898, 7.581471], [5.986272, -0.002894, 6.887916], [7.988876, 1.827947, 5.613782], [1.97599, 3.514447, 16.325213], [1.975603, 0.844393, 17.015453], [7.963822, 2.608236, 17.953382], [7.962797, -0.043322, 18.898987], [1.972467, 1.723976, 19.753048], [7.961731, 3.518686, 20.659217], [7.994473, 6.280712, 0.91746], [2.004143, 8.04801, 1.771521], [2.003118, 5.396451, 2.717126], [7.991337, 7.160294, 3.655055], [7.99095, 4.490241, 4.345295], [7.967863, 1.712207, 15.056726], [1.984067, 3.543048, 13.782592], [7.9739, 5.337323, 13.089037], [7.975566, 2.640374, 12.143829], [1.987112, 4.465747, 11.19996], [5.98177, 1.770077, 10.335254], [7.979827, 3.538941, 9.470548], [1.991373, 5.364313, 8.526679], [1.99304, 2.667364, 7.581471], [7.982872, 4.461639, 6.887916], [1.999076, 6.292481, 5.613782]]}}, {"cell": "Σ5(210) tilt boundary with one La", "site": "in place of one Al, 1.3 Å from site 1, with like sites only 2.54 Å apart, 20 neighbours at 3.09–4.22 Å and the next at 4.80", "energy_from_the_grain_eV": -2.381, "k_mesh": [6, 6, 3], "energy_eV": -53276.01497693498, "stress_GPa": [[0.0627, 0.0026, -0.0005], [0.0026, -0.3154, -0.0772], [-0.0005, -0.0772, -1.2026]], "total_site_moment_bohr_magnetons": 0.0, "start_made_by": "relaxation in the learned potential PET-OMat", "start_angstrom": {"symbols": ["Al", "Al", "Al", "Al", "Al", "Al", "Al", "Al", "Al", "Al", "Al", "Al", "Al", "Al", "Al", "Al", "Al", "Al", "Al", "Al", "Al", "Al", "Al", "Al", "Al", "Al", "Al", "Al", "Al", "Al", "Al", "Al", "Al", "Al", "Al", "Al", "Al", "Al", "Al", "Al", "Al", "Al", "Al", "Al", "Al", "Al", "Al", "Al", "Al", "Al", "Al", "Al", "Al", "Al", "La", "Al", "Al", "Al", "Al", "Al", "Al", "Al", "Al", "Al", "Al", "Al", "Al", "Al", "Al", "Al", "Al", "Al", "Al", "Al", "Al", "Al", "Al", "Al", "Al", "Al", "Al", "Al", "Al", "Al", "Al", "Al", "Al", "Al"], "cell": [[7.9864, 0.0, 0.0], [0.0, 8.929067, 0.0], [1.963323, -0.967316, 20.647925]], "positions": [[3.969213, 7.932053, 16.328033], [3.971204, 5.265493, 17.004081], [1.972176, 7.02795, 17.959046], [1.974431, 4.390122, 18.89509], [3.970656, 6.150341, 19.742246], [9.959028, -0.996967, 20.67216], [2.005976, 1.758219, 0.879658], [3.999723, 3.549384, 1.689192], [4.011395, 0.833074, 2.793319], [2.004706, 2.703323, 3.438326], [2.003006, -0.124747, 4.352098], [1.972761, 6.14024, 15.079414], [3.983562, 7.970536, 13.788297], [1.984918, 0.834897, 13.107593], [1.988489, 7.072895, 12.164196], [3.979315, -0.046047, 11.19978], [7.954783, 6.220213, 10.338803], [1.991032, 7.994782, 9.489168], [4.001461, 0.80762, 8.472158], [4.083477, 7.086937, 7.500226], [1.987953, -0.127167, 6.899784], [3.45295, 2.01212, 5.619582], [5.969534, 3.479573, 16.338041], [5.970334, 0.796664, 16.990646], [3.970916, 2.562395, 17.937001], [3.971922, -0.095489, 18.890399], [5.956548, 1.677295, 19.712264], [3.969556, 3.496688, 20.619796], [4.028836, 6.263297, 0.925176], [5.997649, 8.047881, 1.92688], [5.994412, 5.294361, 2.694275], [4.088687, 7.098357, 3.747637], [3.875412, 4.46956, 4.2955], [3.961936, 1.679895, 15.068706], [5.978691, 3.521152, 13.80833], [3.983257, 5.313871, 13.112481], [3.974287, 2.602195, 12.195197], [5.980426, 4.45001, 11.25592], [1.988815, 1.727802, 10.388272], [3.980181, 3.512472, 9.561971], [5.985427, 5.267636, 8.555931], [5.992791, 3.422433, 5.614451], [3.862347, 4.457343, 6.951515], [5.994024, 6.032279, 5.624995], [7.96634, 7.917969, 16.309236], [7.964628, 5.266887, 17.027993], [5.968453, 7.028808, 17.953071], [5.966759, 4.39172, 18.894171], [7.962632, 6.166947, 19.780517], [5.965777, -0.997717, 20.670225], [5.998605, 1.731662, 0.769054], [7.996897, 3.548947, 1.691331], [7.980962, 0.83357, 2.798424], [5.995154, 2.552645, 3.299305], [5.991588, 0.193957, 5.621374], [5.972704, 6.147156, 15.063549], [7.971006, 7.971494, 13.775408], [5.975273, 0.829952, 13.166886], [5.977778, 7.097909, 12.118197], [7.980989, -0.045845, 11.193755], [4.011049, 6.220985, 10.340043], [5.983022, 8.005858, 9.34057], [7.962272, 0.811305, 8.469348], [7.891334, 7.084049, 7.505676], [5.980194, 2.524087, 7.975848], [8.535451, 2.017136, 5.606587], [1.972539, 3.476698, 16.337768], [1.972501, 0.795129, 17.00378], [7.962803, 2.561593, 17.938353], [7.962082, -0.102234, 18.847769], [1.983006, 1.677648, 19.716214], [7.962212, 3.491049, 20.609082], [7.967117, 6.262975, 0.92504], [2.004097, 8.030372, 1.762351], [2.001584, 5.445758, 2.633578], [7.899597, 7.099809, 3.748832], [8.106269, 4.469946, 4.293484], [7.977008, 1.673131, 15.066748], [1.982077, 3.520434, 13.805325], [7.971174, 5.314824, 13.105667], [7.983353, 2.600336, 12.193368], [1.987501, 4.456947, 11.251795], [5.979926, 1.692172, 10.509145], [7.984965, 3.510874, 9.559438], [1.994836, 5.427787, 8.624702], [1.994041, 2.675625, 7.804396], [8.116787, 4.456715, 6.951639], [1.998053, 6.205204, 5.620706]]}, "relaxed_by_dft_angstrom": {"symbols": ["Al", "Al", "Al", "Al", "Al", "Al", "Al", "Al", "Al", "Al", "Al", "Al", "Al", "Al", "Al", "Al", "Al", "Al", "Al", "Al", "Al", "Al", "Al", "Al", "Al", "Al", "Al", "Al", "Al", "Al", "Al", "Al", "Al", "Al", "Al", "Al", "Al", "Al", "Al", "Al", "Al", "Al", "Al", "Al", "Al", "Al", "Al", "Al", "Al", "Al", "Al", "Al", "Al", "Al", "La", "Al", "Al", "Al", "Al", "Al", "Al", "Al", "Al", "Al", "Al", "Al", "Al", "Al", "Al", "Al", "Al", "Al", "Al", "Al", "Al", "Al", "Al", "Al", "Al", "Al", "Al", "Al", "Al", "Al", "Al", "Al", "Al", "Al"], "cell": [[7.9864, 0.0, 0.0], [0.0, 8.929067, 0.0], [1.963323, -0.967316, 20.647925]], "positions": [[3.971921, 7.924223, 16.323183], [3.970441, 5.257328, 17.000942], [1.975306, 7.027673, 17.946965], [1.975711, 4.392509, 18.889017], [3.969783, 6.154815, 19.738894], [9.951495, -0.997866, 20.656379], [2.006177, 1.754116, 0.852713], [4.002094, 3.543146, 1.679136], [4.013141, 0.839898, 2.747321], [2.003127, 2.690572, 3.406146], [2.007955, -0.08864, 4.342984], [1.975093, 6.127589, 15.07698], [3.9778, 7.962344, 13.790492], [1.985937, 0.831648, 13.116785], [1.988223, 7.075299, 12.161856], [3.989802, -0.044472, 11.211225], [7.954753, 6.213379, 10.356966], [1.988583, 7.98708, 9.496309], [4.000545, 0.820081, 8.509367], [4.044647, 7.088072, 7.572135], [1.985297, -0.094731, 6.906277], [3.426518, 2.04421, 5.617853], [5.971122, 3.474932, 16.337391], [5.967167, 0.793311, 16.983989], [3.971291, 2.564898, 17.930384], [3.971534, -0.094042, 18.879804], [5.956613, 1.677575, 19.696084], [3.969507, 3.490916, 20.616332], [4.031198, 6.254387, 0.912625], [5.997656, 8.03689, 1.906756], [5.997095, 5.314344, 2.694273], [4.05869, 7.099787, 3.685402], [3.882116, 4.473226, 4.295624], [3.965881, 1.674106, 15.064537], [5.982664, 3.516563, 13.810081], [3.981855, 5.307582, 13.115179], [3.973738, 2.597778, 12.217685], [5.979969, 4.444938, 11.258637], [1.988647, 1.720493, 10.410962], [3.983087, 3.506263, 9.580141], [5.983239, 5.296124, 8.563123], [5.989854, 3.402658, 5.630244], [3.881738, 4.458893, 6.958309], [5.990125, 6.032716, 5.624569], [7.964208, 7.917811, 16.311563], [7.966424, 5.265115, 17.020687], [5.965409, 7.025441, 17.944091], [5.964175, 4.39264, 18.89119], [7.962041, 6.164137, 19.759561], [5.9732, -0.998737, 20.654991], [5.998748, 1.72943, 0.769684], [7.993805, 3.544455, 1.68032], [7.98251, 0.84, 2.750255], [5.998325, 2.573493, 3.272355], [5.989244, 0.189768, 5.619674], [5.975772, 6.138165, 15.070446], [7.979602, 7.962457, 13.782906], [5.97747, 0.826375, 13.160938], [5.979041, 7.093877, 12.141819], [7.9706, -0.043526, 11.20995], [4.00911, 6.21238, 10.355947], [5.981394, 8.003242, 9.371207], [7.961873, 0.821191, 8.510908], [7.923166, 7.08515, 7.57545], [5.980998, 2.556937, 7.982314], [8.553024, 2.042336, 5.606355], [1.971429, 3.468916, 16.338765], [1.976347, 0.790167, 16.995943], [7.963733, 2.565271, 17.935136], [7.961683, -0.09572, 18.846356], [1.982398, 1.67885, 19.697933], [7.961728, 3.482368, 20.610484], [7.965247, 6.253866, 0.910392], [2.004385, 8.02022, 1.756102], [2.002788, 5.42214, 2.622536], [7.933546, 7.101923, 3.687248], [8.107451, 4.474615, 4.297615], [7.979335, 1.668841, 15.066772], [1.981727, 3.512441, 13.812252], [7.975632, 5.310571, 13.108072], [7.985448, 2.597686, 12.214258], [1.988023, 4.452752, 11.256575], [5.979307, 1.698336, 10.50791], [7.981055, 3.505723, 9.580835], [1.990281, 5.396922, 8.626381], [1.989966, 2.666023, 7.835198], [8.092097, 4.455673, 6.958517], [1.99772, 6.252887, 5.627435]]}}, {"cell": "Σ5(210) tilt boundary with one La", "site": "in place of one Al, 0.8 Å from site 3, 18 neighbours at 3.05–4.09 Å and the next at 4.69", "energy_from_the_grain_eV": -2.034, "k_mesh": [6, 6, 3], "energy_eV": -53275.654366741954, "stress_GPa": [[-0.0254, 0.0105, -0.0192], [0.0105, -0.4922, -0.3092], [-0.0192, -0.3092, -1.3372]], "total_site_moment_bohr_magnetons": 0.0, "start_made_by": "relaxation in the learned potential PET-OMat", "start_angstrom": {"symbols": ["Al", "Al", "Al", "Al", "Al", "Al", "Al", "Al", "Al", "Al", "Al", "Al", "Al", "Al", "Al", "Al", "Al", "Al", "Al", "Al", "Al", "Al", "Al", "Al", "Al", "Al", "Al", "Al", "Al", "Al", "Al", "Al", "Al", "Al", "Al", "La", "Al", "Al", "Al", "Al", "Al", "Al", "Al", "Al", "Al", "Al", "Al", "Al", "Al", "Al", "Al", "Al", "Al", "Al", "Al", "Al", "Al", "Al", "Al", "Al", "Al", "Al", "Al", "Al", "Al", "Al", "Al", "Al", "Al", "Al", "Al", "Al", "Al", "Al", "Al", "Al", "Al", "Al", "Al", "Al", "Al", "Al", "Al", "Al", "Al", "Al", "Al", "Al"], "cell": [[7.9864, 0.0, 0.0], [0.0, 8.929067, 0.0], [1.963323, -0.967316, 20.647925]], "positions": [[3.97587, 8.013689, 16.302898], [3.973069, 5.410039, 17.083325], [1.976025, 7.17624, 18.016778], [1.994769, 4.471707, 18.912276], [3.971845, 6.257521, 19.789203], [9.964184, -0.886192, 20.688423], [2.006374, 1.86479, 0.928169], [4.001878, 3.623561, 1.777911], [3.997719, 0.96547, 2.72293], [2.00196, 2.719506, 3.659599], [1.998573, 0.0419, 4.332467], [1.63008, 6.394398, 15.302461], [3.977826, 8.22019, 13.746745], [1.909518, 0.806265, 12.979583], [2.018079, 7.094208, 12.175995], [3.983759, -0.044986, 11.09981], [7.976593, 6.133974, 10.323312], [2.003635, 7.908196, 9.439397], [3.986868, 0.831432, 8.416544], [3.989059, 7.063062, 7.566121], [1.977487, -0.086572, 6.859121], [3.994318, 1.80342, 5.579594], [5.903176, 3.641471, 16.258782], [5.899008, 0.959198, 17.037223], [3.973326, 2.690914, 17.994287], [3.972836, 0.026244, 18.911995], [5.972528, 1.792185, 19.768641], [3.971462, 3.570696, 20.685552], [4.002644, 6.326347, 0.927842], [5.998317, 8.087331, 1.783418], [5.994598, 5.428402, 2.71679], [3.998391, 7.180356, 3.656957], [3.997338, 4.509038, 4.338289], [3.97222, 1.815792, 14.976796], [6.468536, 3.305482, 13.759754], [3.97149, 5.069858, 13.841027], [3.979893, 2.488402, 12.109305], [5.961038, 4.373104, 11.247229], [2.026918, 1.687344, 10.197957], [3.98556, 3.477944, 9.415219], [5.972658, 5.295072, 8.537574], [5.9929, 2.611371, 7.506948], [3.988868, 4.413606, 6.870573], [5.991913, 6.259853, 5.593566], [7.968202, 8.170119, 16.449846], [7.967764, 5.324764, 17.181282], [5.970764, 7.174236, 18.015093], [5.950832, 4.471194, 18.911794], [7.964895, 6.244668, 19.79248], [5.963437, -0.886635, 20.68782], [5.999258, 1.869686, 0.952778], [7.995733, 3.623425, 1.773444], [7.995057, 0.967516, 2.724028], [5.994066, 2.721556, 3.666432], [5.993108, 0.042955, 4.332933], [6.318083, 6.39267, 15.29326], [7.972509, 8.081481, 13.835862], [6.047658, 0.807941, 12.983367], [5.943925, 7.09184, 12.184401], [7.97479, -0.157784, 11.121456], [3.983292, 6.14101, 10.420741], [5.968381, 7.907426, 9.440713], [7.980061, 0.822407, 8.48138], [7.982994, 7.061132, 7.569358], [5.999461, -0.088271, 6.859796], [7.987617, 1.806694, 5.584472], [2.045463, 3.641555, 16.260081], [2.049445, 0.958705, 17.036115], [7.96662, 2.673991, 17.944465], [7.965237, 0.036301, 18.972439], [1.971616, 1.791545, 19.766385], [7.963806, 3.569658, 20.671434], [7.996743, 6.326565, 0.927255], [2.005751, 8.083013, 1.78403], [2.005655, 5.42896, 2.724146], [7.990269, 7.180981, 3.651241], [7.989808, 4.50941, 4.325602], [7.964052, 1.654479, 15.238823], [1.48356, 3.296023, 13.760959], [7.977359, 5.440609, 13.069716], [7.972095, 2.439384, 11.784181], [2.000534, 4.371275, 11.246297], [5.940841, 1.688565, 10.197662], [7.979978, 3.495545, 9.35505], [2.001047, 5.295192, 8.536812], [1.984962, 2.61214, 7.5064], [7.981211, 4.438768, 6.852662], [1.997451, 6.260752, 5.594551]]}, "relaxed_by_dft_angstrom": {"symbols": ["Al", "Al", "Al", "Al", "Al", "Al", "Al", "Al", "Al", "Al", "Al", "Al", "Al", "Al", "Al", "Al", "Al", "Al", "Al", "Al", "Al", "Al", "Al", "Al", "Al", "Al", "Al", "Al", "Al", "Al", "Al", "Al", "Al", "Al", "Al", "La", "Al", "Al", "Al", "Al", "Al", "Al", "Al", "Al", "Al", "Al", "Al", "Al", "Al", "Al", "Al", "Al", "Al", "Al", "Al", "Al", "Al", "Al", "Al", "Al", "Al", "Al", "Al", "Al", "Al", "Al", "Al", "Al", "Al", "Al", "Al", "Al", "Al", "Al", "Al", "Al", "Al", "Al", "Al", "Al", "Al", "Al", "Al", "Al", "Al", "Al", "Al", "Al"], "cell": [[7.9864, 0.0, 0.0], [0.0, 8.929067, 0.0], [1.963323, -0.967316, 20.647925]], "positions": [[3.97206, 7.973834, 16.289824], [3.972135, 5.393219, 17.131937], [1.973289, 7.175266, 18.022881], [1.990197, 4.478564, 18.926317], [3.97019, 6.25863, 19.808249], [9.96038, -0.884793, 20.691561], [2.005764, 1.861156, 0.942343], [4.000141, 3.623257, 1.780786], [4.000804, 0.976304, 2.726973], [2.003697, 2.733292, 3.660243], [2.003887, 0.061693, 4.335297], [1.614744, 6.362175, 15.289559], [3.983715, 8.205556, 13.731484], [1.931747, 0.819456, 12.935448], [2.009503, 7.089663, 12.141341], [3.984076, -0.054424, 11.098018], [7.977662, 6.140122, 10.337959], [2.003312, 7.905256, 9.43547], [3.983937, 0.818219, 8.42366], [3.986593, 7.047132, 7.573395], [1.976936, -0.097655, 6.855015], [3.991571, 1.802223, 5.580549], [5.916942, 3.637677, 16.271385], [5.898508, 0.945584, 17.054623], [3.972138, 2.69363, 17.983993], [3.971446, 0.026186, 18.913869], [5.962513, 1.793847, 19.780367], [3.969139, 3.568381, 20.679398], [4.002076, 6.326102, 0.943046], [5.996876, 8.090199, 1.787168], [5.99674, 5.435325, 2.728193], [3.996238, 7.19623, 3.66243], [3.99743, 4.526957, 4.33589], [3.971782, 1.766082, 14.989906], [6.458577, 3.294138, 13.755731], [3.97897, 5.072669, 13.842556], [3.98627, 2.527056, 12.071877], [5.967402, 4.381735, 11.22687], [2.02774, 1.694531, 10.198124], [3.984792, 3.474952, 9.432083], [5.968118, 5.27948, 8.527877], [5.987408, 2.597237, 7.516651], [3.98576, 4.395601, 6.867201], [5.994662, 6.265706, 5.600309], [7.966938, 8.164325, 16.431232], [7.9644, 5.346656, 17.208662], [5.969961, 7.176927, 18.021824], [5.950891, 4.479365, 18.926062], [7.963111, 6.255502, 19.807801], [5.964555, -0.885148, 20.693046], [5.997586, 1.866543, 0.948258], [7.995622, 3.623691, 1.780276], [7.994392, 0.973438, 2.723777], [5.995245, 2.734154, 3.66476], [5.995734, 0.057639, 4.329202], [6.338049, 6.369205, 15.284873], [7.97655, 8.082812, 13.803673], [6.035382, 0.817345, 12.938871], [5.957359, 7.089165, 12.141125], [7.976578, -0.120757, 11.099945], [3.984072, 6.14332, 10.386951], [5.965496, 7.906056, 9.435492], [7.978192, 0.816767, 8.464981], [7.979159, 7.043693, 7.594987], [5.993323, -0.097558, 6.852085], [7.991999, 1.823527, 5.579677], [2.027009, 3.637194, 16.274053], [2.045759, 0.94711, 17.061041], [7.962918, 2.680846, 17.963349], [7.963359, 0.039062, 18.963173], [1.977026, 1.792782, 19.780358], [7.96159, 3.573674, 20.679288], [7.995092, 6.325498, 0.942784], [2.005185, 8.089689, 1.794213], [2.006532, 5.435587, 2.718621], [7.996714, 7.197528, 3.659732], [7.997216, 4.524774, 4.32773], [7.969878, 1.63929, 15.246033], [1.500112, 3.292938, 13.758583], [7.975948, 5.431553, 13.045512], [7.976279, 2.481338, 11.79812], [1.999766, 4.380705, 11.227809], [5.941405, 1.69431, 10.197292], [7.977528, 3.491608, 9.371774], [2.000958, 5.278715, 8.524907], [1.984868, 2.598964, 7.516645], [7.978473, 4.427855, 6.855524], [1.994422, 6.270139, 5.595472]]}}, {"cell": "Σ5(210) tilt boundary with one La", "site": "in place of one Al, 0.8 Å from site 3, 18 neighbours at 3.04–4.09 Å and the next at 4.65", "energy_from_the_grain_eV": -2.008, "k_mesh": [6, 6, 3], "energy_eV": -53275.6483179167, "stress_GPa": [[0.0178, 0.0121, -0.0278], [0.0121, -0.5904, 0.3667], [-0.0278, 0.3667, -1.1352]], "total_site_moment_bohr_magnetons": 0.0, "start_made_by": "relaxation in the learned potential PET-OMat", "start_angstrom": {"symbols": ["Al", "Al", "Al", "Al", "Al", "Al", "Al", "Al", "Al", "Al", "Al", "Al", "Al", "Al", "Al", "Al", "Al", "Al", "Al", "Al", "Al", "Al", "Al", "La", "Al", "Al", "Al", "Al", "Al", "Al", "Al", "Al", "Al", "Al", "Al", "Al", "Al", "Al", "Al", "Al", "Al", "Al", "Al", "Al", "Al", "Al", "Al", "Al", "Al", "Al", "Al", "Al", "Al", "Al", "Al", "Al", "Al", "Al", "Al", "Al", "Al", "Al", "Al", "Al", "Al", "Al", "Al", "Al", "Al", "Al", "Al", "Al", "Al", "Al", "Al", "Al", "Al", "Al", "Al", "Al", "Al", "Al", "Al", "Al", "Al", "Al", "Al", "Al"], "cell": [[7.9864, 0.0, 0.0], [0.0, 8.929067, 0.0], [1.963323, -0.967316, 20.647925]], "positions": [[3.489972, 7.691142, 16.37622], [3.897529, 5.203209, 17.156337], [1.974511, 6.850181, 18.34686], [1.973887, 4.228532, 18.99202], [4.019059, 6.069509, 19.897753], [9.956787, -1.013806, 20.798358], [2.010466, 1.722916, 0.924222], [3.998622, 3.482031, 1.786901], [3.995618, 0.853653, 2.747742], [2.00214, 2.626796, 3.676966], [2.00353, -0.03083, 4.384578], [1.986845, 6.111822, 14.870019], [4.033511, 8.176009, 13.884655], [1.986077, 0.945173, 12.97074], [1.987375, 7.227715, 12.16752], [4.003607, 0.097631, 11.211624], [7.985845, 6.349904, 10.319044], [1.993544, 8.099256, 9.478191], [3.990978, 0.986179, 8.53486], [3.993701, 7.210398, 7.575405], [1.996001, 0.070612, 6.914177], [3.995851, 1.825494, 5.641252], [5.968062, 3.689512, 16.345701], [5.977773, 0.530841, 16.30042], [3.998059, 2.547816, 17.904385], [3.980452, -0.167658, 18.864673], [5.962298, 1.596901, 19.685201], [3.976943, 3.392008, 20.695356], [3.999794, 6.16756, 1.025113], [5.996459, 7.9626, 1.843847], [5.999862, 5.310249, 2.763507], [3.99421, 7.08895, 3.718692], [3.993439, 4.414574, 4.362557], [3.72252, 2.02074, 14.824119], [5.980333, 3.688785, 13.774689], [4.031113, 5.502123, 13.042387], [3.99413, 2.787445, 12.085366], [5.984276, 4.588021, 11.171771], [1.991837, 1.868568, 10.317279], [3.991321, 3.636249, 9.447221], [5.987359, 5.455425, 8.518674], [5.988747, 2.739865, 7.573436], [3.99707, 4.533236, 6.892977], [5.993756, 6.29067, 5.641741], [8.45007, 7.675925, 16.371353], [8.035119, 5.200943, 17.15953], [5.964046, 6.88114, 18.00176], [5.963117, 4.327064, 18.994203], [7.91009, 6.069324, 19.897063], [5.962783, -1.035684, 20.730949], [5.988033, 1.723168, 0.924009], [7.992093, 3.481986, 1.792081], [7.990587, 0.871506, 2.781583], [5.987596, 2.627253, 3.674601], [5.983419, -0.030566, 4.379804], [5.972026, 6.272619, 15.13636], [7.919309, 8.182504, 13.880435], [5.974257, 1.027115, 13.06885], [5.980905, 7.241725, 12.129969], [7.961215, 0.098781, 11.210617], [3.984285, 6.350098, 10.317408], [5.986236, 8.095312, 9.464752], [7.984991, 0.986637, 8.534508], [7.984569, 7.211314, 7.578377], [5.989607, 0.06902, 6.90866], [7.985605, 1.828104, 5.641823], [1.974166, 3.576874, 16.273622], [1.959349, 0.921967, 16.989103], [7.930767, 2.55571, 17.917931], [7.947787, -0.171146, 18.867164], [1.97306, 1.587289, 19.76032], [7.950543, 3.392373, 20.698141], [7.992197, 6.171563, 0.974682], [2.000968, 7.962058, 1.845231], [1.993321, 5.30855, 2.761432], [7.988728, 7.094086, 3.70488], [7.987137, 4.418637, 4.36867], [8.216757, 2.02654, 14.810499], [1.985768, 3.724702, 13.665364], [7.928008, 5.504502, 13.047091], [7.968659, 2.788017, 12.082022], [1.990904, 4.588509, 11.141188], [5.984368, 1.878092, 10.30704], [7.982481, 3.636293, 9.44637], [1.995809, 5.461576, 8.502811], [1.996708, 2.743979, 7.57316], [7.98261, 4.533395, 6.896871], [1.995161, 6.288424, 5.640611]]}, "relaxed_by_dft_angstrom": {"symbols": ["Al", "Al", "Al", "Al", "Al", "Al", "Al", "Al", "Al", "Al", "Al", "Al", "Al", "Al", "Al", "Al", "Al", "Al", "Al", "Al", "Al", "Al", "Al", "La", "Al", "Al", "Al", "Al", "Al", "Al", "Al", "Al", "Al", "Al", "Al", "Al", "Al", "Al", "Al", "Al", "Al", "Al", "Al", "Al", "Al", "Al", "Al", "Al", "Al", "Al", "Al", "Al", "Al", "Al", "Al", "Al", "Al", "Al", "Al", "Al", "Al", "Al", "Al", "Al", "Al", "Al", "Al", "Al", "Al", "Al", "Al", "Al", "Al", "Al", "Al", "Al", "Al", "Al", "Al", "Al", "Al", "Al", "Al", "Al", "Al", "Al", "Al", "Al"], "cell": [[7.9864, 0.0, 0.0], [0.0, 8.929067, 0.0], [1.963323, -0.967316, 20.647925]], "positions": [[3.510244, 7.672547, 16.370957], [3.908211, 5.199839, 17.168284], [1.972727, 6.873664, 18.325453], [1.97092, 4.254949, 18.992221], [4.011726, 6.074861, 19.89285], [9.956945, -1.01732, 20.776545], [2.017073, 1.708787, 0.929162], [3.998333, 3.471298, 1.792651], [3.99794, 0.844794, 2.752795], [2.000707, 2.620972, 3.679245], [1.999204, -0.032059, 4.385611], [1.986289, 6.088664, 14.864272], [4.026398, 8.190934, 13.874576], [1.987693, 0.970935, 12.952081], [1.989564, 7.239092, 12.166034], [4.003113, 0.105492, 11.200504], [7.9808, 6.355955, 10.318111], [1.992173, 8.107847, 9.479673], [3.986845, 0.994376, 8.521536], [3.990041, 7.221562, 7.584375], [1.995653, 0.080686, 6.911259], [3.997167, 1.835248, 5.634349], [5.963361, 3.661986, 16.352458], [5.975632, 0.526729, 16.307741], [3.988958, 2.546515, 17.949847], [3.978523, -0.165183, 18.881117], [5.963185, 1.59641, 19.714346], [3.976508, 3.395728, 20.702969], [3.998807, 6.165242, 1.019266], [5.992683, 7.955018, 1.844041], [5.99875, 5.300716, 2.76435], [3.996216, 7.086201, 3.719912], [3.999878, 4.409635, 4.36827], [3.75678, 2.027337, 14.808559], [5.981645, 3.653059, 13.776155], [4.031952, 5.498078, 13.035853], [3.994741, 2.78962, 12.074187], [5.982638, 4.593741, 11.172192], [1.990799, 1.87533, 10.300982], [3.988813, 3.646806, 9.443402], [5.985028, 5.46309, 8.510616], [5.986061, 2.753373, 7.560354], [3.989518, 4.553266, 6.894585], [5.989909, 6.29993, 5.643249], [8.42629, 7.660443, 16.368097], [8.022954, 5.196161, 17.167103], [5.965126, 6.897774, 18.030692], [5.963269, 4.316784, 18.993463], [7.915917, 6.074255, 19.893497], [5.963421, -1.039982, 20.714436], [5.98163, 1.709551, 0.931166], [7.991619, 3.467122, 1.79195], [7.991383, 0.860739, 2.773965], [5.993363, 2.620364, 3.679138], [5.995856, -0.033753, 4.385134], [5.972692, 6.226892, 15.117121], [7.934394, 8.191764, 13.87197], [5.980845, 1.018241, 13.021914], [5.981903, 7.246472, 12.145883], [7.962542, 0.105075, 11.200682], [3.987244, 6.356518, 10.314971], [5.984006, 8.099413, 9.472152], [7.984399, 0.995024, 8.521861], [7.981852, 7.224668, 7.586501], [5.983973, 0.077578, 6.913109], [7.983984, 1.832954, 5.643037], [1.973108, 3.546093, 16.294449], [1.963283, 0.897273, 17.013597], [7.937769, 2.55144, 17.957932], [7.950385, -0.166481, 18.883419], [1.970603, 1.592739, 19.761249], [7.948923, 3.395449, 20.705835], [7.992975, 6.16991, 0.980829], [2.004507, 7.953875, 1.844084], [1.997519, 5.299178, 2.76772], [7.98981, 7.09114, 3.706128], [7.988132, 4.408166, 4.369032], [8.193549, 2.025654, 14.798733], [1.986434, 3.716653, 13.67694], [7.930565, 5.498155, 13.036599], [7.969837, 2.789076, 12.070344], [1.990922, 4.595943, 11.145197], [5.983935, 1.883093, 10.286854], [7.981125, 3.647539, 9.441775], [1.992882, 5.472062, 8.506754], [1.993766, 2.753086, 7.565433], [7.983967, 4.557104, 6.895106], [1.99767, 6.298335, 5.644606]]}}, {"cell": "Σ5(210) tilt boundary with one La", "site": "interstitial, 15 neighbours at 3.04–3.46 Å and the next at 4.04", "energy_from_the_grain_eV": -1.858, "k_mesh": [6, 6, 3], "energy_eV": -53815.75163860646, "stress_GPa": [[-0.7282, 0.0082, -0.0223], [0.0082, -1.4648, -0.3459], [-0.0223, -0.3459, -2.2571]], "total_site_moment_bohr_magnetons": 0.0, "start_made_by": "relaxation in the learned potential PET-OMat", "start_angstrom": {"symbols": ["Al", "Al", "Al", "Al", "Al", "Al", "Al", "Al", "Al", "Al", "Al", "Al", "Al", "Al", "Al", "Al", "Al", "Al", "Al", "Al", "Al", "Al", "Al", "Al", "Al", "Al", "Al", "Al", "Al", "Al", "Al", "Al", "Al", "Al", "Al", "Al", "Al", "Al", "Al", "Al", "Al", "Al", "Al", "Al", "Al", "Al", "Al", "Al", "Al", "Al", "Al", "Al", "Al", "Al", "Al", "Al", "Al", "Al", "Al", "Al", "Al", "Al", "Al", "Al", "Al", "Al", "Al", "Al", "Al", "Al", "Al", "Al", "Al", "Al", "Al", "Al", "Al", "Al", "Al", "Al", "Al", "Al", "Al", "Al", "Al", "Al", "Al", "Al", "La"], "cell": [[7.9864, 0.0, 0.0], [0.0, 8.929067, 0.0], [1.963323, -0.967316, 20.647925]], "positions": [[3.924439, 7.892841, 16.287373], [3.984845, 5.241368, 16.965394], [1.979651, 6.991205, 17.931515], [1.980108, 4.34856, 18.839946], [3.981322, 6.104296, 19.663697], [9.962776, -1.026062, 20.567347], [2.005205, 1.745081, 0.81782], [4.023075, 3.526451, 1.712303], [4.017252, 0.823623, 2.558839], [2.007978, 2.663155, 3.443702], [2.009805, -0.099574, 4.112815], [1.977398, 6.218883, 15.052778], [3.616944, 8.190684, 13.716528], [1.977166, 1.188443, 12.894196], [1.979794, 7.261823, 11.860474], [3.965228, 0.240322, 11.087091], [7.879408, 6.472016, 10.338531], [1.990608, 8.339839, 9.353891], [3.999792, 1.086899, 8.328151], [3.921203, 7.347512, 7.555775], [1.986725, 0.046254, 6.693823], [3.761821, 1.590432, 5.276286], [5.973572, 3.438054, 16.247917], [5.972041, 0.840272, 17.139715], [3.962432, 2.554177, 17.884208], [3.961265, -0.10709, 18.820513], [5.970999, 1.675774, 19.744888], [3.967906, 3.44827, 20.585972], [4.004269, 6.189556, 0.82713], [6.00518, 7.956448, 1.661318], [6.005092, 5.299375, 2.615794], [4.05621, 7.04234, 3.517058], [4.05787, 4.364858, 4.344997], [3.941014, 1.875755, 14.920058], [5.97215, 3.682845, 13.690869], [3.976477, 5.533658, 13.04395], [3.974344, 2.895286, 11.979407], [5.971293, 4.687919, 11.148887], [1.98311, 2.029384, 10.168643], [3.972399, 3.796047, 9.286529], [5.975147, 5.676698, 8.451573], [5.971693, 2.071444, 10.011205], [3.503555, 4.840887, 6.819207], [5.995954, 6.279667, 5.582208], [8.02769, 7.892778, 16.286966], [7.962763, 5.242272, 16.970334], [5.975786, 7.001391, 17.90987], [5.973178, 4.3363, 18.829429], [7.965707, 6.108335, 19.679785], [5.974686, -1.019892, 20.557117], [6.009385, 1.736211, 0.806174], [7.983233, 3.511871, 1.683773], [7.986128, 0.818595, 2.556905], [5.994452, 2.583032, 3.529042], [5.996668, -0.066646, 4.238932], [5.972217, 6.035948, 15.101241], [8.323698, 8.187286, 13.717327], [5.969998, -0.217577, 14.837786], [5.972499, 7.369345, 12.274075], [7.984002, 0.235212, 11.091548], [4.070083, 6.471696, 10.3365], [5.97022, 8.227733, 9.458863], [7.941448, 1.063372, 8.364041], [8.035741, 7.360459, 7.574483], [5.978175, -0.058323, 6.798563], [8.215568, 1.567341, 5.245669], [1.981759, 3.50112, 16.255433], [1.981427, 0.816291, 16.885785], [7.984108, 2.554319, 17.87772], [7.983635, -0.103337, 18.817008], [1.979612, 1.6518, 19.657758], [7.975407, 3.44984, 20.57385], [8.007186, 6.190082, 0.83841], [2.012619, 7.955083, 1.622268], [2.008712, 5.312834, 2.657037], [7.950127, 7.037516, 3.535122], [7.943842, 4.345409, 4.330013], [7.996646, 1.872123, 14.924208], [1.975791, 3.749156, 13.714485], [7.966937, 5.532893, 13.043823], [7.969698, 2.895084, 11.97453], [1.981566, 4.639968, 11.16788], [5.974479, 1.192827, 12.673626], [7.977246, 3.806506, 9.287641], [1.987562, 5.747136, 8.769599], [1.938132, 2.702217, 7.390271], [8.460375, 4.894145, 6.802142], [2.027819, 6.449862, 5.329075], [6.007965, 3.08615, 6.765679]]}, "relaxed_by_dft_angstrom": {"symbols": ["Al", "Al", "Al", "Al", "Al", "Al", "Al", "Al", "Al", "Al", "Al", "Al", "Al", "Al", "Al", "Al", "Al", "Al", "Al", "Al", "Al", "Al", "Al", "Al", "Al", "Al", "Al", "Al", "Al", "Al", "Al", "Al", "Al", "Al", "Al", "Al", "Al", "Al", "Al", "Al", "Al", "Al", "Al", "Al", "Al", "Al", "Al", "Al", "Al", "Al", "Al", "Al", "Al", "Al", "Al", "Al", "Al", "Al", "Al", "Al", "Al", "Al", "Al", "Al", "Al", "Al", "Al", "Al", "Al", "Al", "Al", "Al", "Al", "Al", "Al", "Al", "Al", "Al", "Al", "Al", "Al", "Al", "Al", "Al", "Al", "Al", "Al", "Al", "La"], "cell": [[7.9864, 0.0, 0.0], [0.0, 8.929067, 0.0], [1.963323, -0.967316, 20.647925]], "positions": [[3.915131, 7.886455, 16.27966], [3.979246, 5.230254, 16.965568], [1.976938, 6.986713, 17.92241], [1.977759, 4.346561, 18.831897], [3.982765, 6.106907, 19.659769], [9.962914, -1.034317, 20.559695], [2.003407, 1.73742, 0.816174], [4.020318, 3.515569, 1.70645], [4.015809, 0.818639, 2.546434], [2.006549, 2.644083, 3.449937], [2.008467, -0.089861, 4.126948], [1.976877, 6.211228, 15.036906], [3.648051, 8.212776, 13.706071], [1.979658, 1.195797, 12.869051], [1.980814, 7.280767, 11.893137], [3.9705, 0.245611, 11.081486], [7.884015, 6.471923, 10.341386], [1.985815, 8.315991, 9.375942], [3.994788, 1.085886, 8.358689], [3.934145, 7.352198, 7.590723], [1.9858, 0.059078, 6.719002], [3.798647, 1.565296, 5.273206], [5.971836, 3.418593, 16.252367], [5.972991, 0.825944, 17.157781], [3.960505, 2.550934, 17.886583], [3.95909, -0.114935, 18.827308], [5.968883, 1.674166, 19.738804], [3.970386, 3.444515, 20.584704], [4.006984, 6.183666, 0.821238], [6.000969, 7.948852, 1.651503], [6.003292, 5.295149, 2.628477], [4.050868, 7.047496, 3.50787], [4.049091, 4.355202, 4.340816], [3.954841, 1.834546, 14.939401], [5.974264, 3.685372, 13.695886], [3.982165, 5.548124, 13.033681], [3.9794, 2.906884, 11.981965], [5.974036, 4.688553, 11.132938], [1.981673, 2.029102, 10.158726], [3.974762, 3.803788, 9.300101], [5.974997, 5.660957, 8.473126], [5.976084, 2.064475, 10.048794], [3.506625, 4.874376, 6.818362], [5.995331, 6.331047, 5.571647], [8.027918, 7.887541, 16.274849], [7.965975, 5.232831, 16.96244], [5.971905, 7.00362, 17.88712], [5.972474, 4.344133, 18.823676], [7.960062, 6.110176, 19.662164], [5.971518, -1.027444, 20.550052], [6.010202, 1.729147, 0.802688], [7.984413, 3.506631, 1.68197], [7.987901, 0.817884, 2.548877], [6.000392, 2.587753, 3.497964], [5.998884, -0.049614, 4.228911], [5.974098, 6.022548, 15.104097], [8.296669, 8.212387, 13.704031], [5.971341, -0.217729, 14.826544], [5.974756, 7.381105, 12.244892], [7.978928, 0.245003, 11.081458], [4.065278, 6.470932, 10.341151], [5.972942, 8.23877, 9.449537], [7.95721, 1.080734, 8.368906], [8.019722, 7.358084, 7.599004], [5.975421, -0.022487, 6.794997], [8.184719, 1.563353, 5.26133], [1.978683, 3.474253, 16.252266], [1.97568, 0.799189, 16.912801], [7.981601, 2.552577, 17.888981], [7.984005, -0.112053, 18.820667], [1.97893, 1.652518, 19.661348], [7.971004, 3.447663, 20.57933], [8.000847, 6.187117, 0.825218], [2.012934, 7.949698, 1.62588], [2.00961, 5.302785, 2.647076], [7.952694, 7.047123, 3.510555], [7.955661, 4.346803, 4.326949], [7.988669, 1.832416, 14.941807], [1.980352, 3.748781, 13.714394], [7.964945, 5.546799, 13.035289], [7.968992, 2.908735, 11.980293], [1.980928, 4.65394, 11.162407], [5.976183, 1.188689, 12.697575], [7.978401, 3.810464, 9.298335], [1.984405, 5.722496, 8.763868], [1.974174, 2.714047, 7.409636], [8.458634, 4.896395, 6.8067], [2.01159, 6.471065, 5.316472], [5.993355, 3.1128, 6.754984]]}}, {"cell": "clean Σ9(221) tilt boundary", "dft_version": "0.2.0", "k_mesh": [6, 6, 2], "energy_eV": -51873.95274300951, "stress_GPa": [[0.6653, -0.0, -0.0], [-0.0, 0.4298, -0.0756], [-0.0, -0.0756, -0.1205]], "total_site_moment_bohr_magnetons": 0.0, "start_made_by": "relaxation in the learned potential PET-OMat", "start_angstrom": {"symbols": ["Al", "Al", "Al", "Al", "Al", "Al", "Al", "Al", "Al", "Al", "Al", "Al", "Al", "Al", "Al", "Al", "Al", "Al", "Al", "Al", "Al", "Al", "Al", "Al", "Al", "Al", "Al", "Al", "Al", "Al", "Al", "Al", "Al", "Al", "Al", "Al", "Al", "Al", "Al", "Al", "Al", "Al", "Al", "Al", "Al", "Al", "Al", "Al", "Al", "Al", "Al", "Al", "Al", "Al", "Al", "Al", "Al", "Al", "Al", "Al", "Al", "Al", "Al", "Al", "Al", "Al", "Al", "Al", "Al", "Al", "Al", "Al", "Al", "Al", "Al", "Al", "Al", "Al", "Al", "Al", "Al", "Al", "Al", "Al", "Al", "Al", "Al", "Al", "Al", "Al", "Al", "Al", "Al", "Al", "Al", "Al"], "cell": [[8.470856, 0.0, 0.0], [0.0, 8.470856, 0.0], [-0.0, -1.976533, 22.169873]], "positions": [[0.696981, 6.234235, 17.330133], [2.10879, 0.186205, 16.924385], [0.696981, 1.96728, 18.621892], [2.10879, 4.391044, 18.980704], [0.696981, -1.683618, 19.920353], [2.10879, 0.587889, 20.543976], [0.696981, 2.988031, 21.191383], [2.10879, 5.304702, 21.759375], [0.696981, 1.185464, 0.437215], [2.10879, 3.502134, 1.005208], [0.696981, 5.902277, 1.652615], [2.10879, 8.173784, 2.276238], [0.696981, 2.099122, 3.215887], [2.10879, 4.522885, 3.574698], [0.696981, 6.30396, 5.272205], [2.10879, 0.255931, 4.866457], [0.696981, 2.575184, 16.034259], [2.10879, 4.859469, 15.412936], [0.696981, -1.197228, 14.764753], [2.10879, 1.113983, 14.130154], [0.696981, 3.473735, 13.374828], [2.10879, 5.840253, 12.779496], [0.696981, -0.286709, 12.099228], [2.10879, 2.048191, 11.437266], [0.696981, 4.441974, 10.759324], [2.10879, 6.776875, 10.097363], [0.696981, 0.649913, 9.417095], [2.10879, 3.016431, 8.821762], [0.696981, 5.376183, 8.066436], [2.10879, 7.687393, 7.431838], [0.696981, 1.630697, 6.783655], [2.10879, 3.914982, 6.162332], [3.5206, 6.234235, 17.330133], [4.932409, 0.186205, 16.924385], [3.5206, 1.96728, 18.621892], [4.932409, 4.391044, 18.980704], [3.5206, -1.683618, 19.920353], [4.932409, 0.587889, 20.543976], [3.5206, 2.988031, 21.191383], [4.932409, 5.304702, 21.759375], [3.5206, 1.185464, 0.437215], [4.932409, 3.502134, 1.005208], [3.5206, 5.902277, 1.652615], [4.932409, 8.173784, 2.276238], [3.5206, 2.099122, 3.215887], [4.932409, 4.522885, 3.574698], [3.5206, 6.30396, 5.272205], [4.932409, 0.255931, 4.866457], [3.5206, 2.575184, 16.034259], [4.932409, 4.859469, 15.412936], [3.5206, -1.197228, 14.764753], [4.932409, 1.113983, 14.130154], [3.5206, 3.473735, 13.374828], [4.932409, 5.840253, 12.779496], [3.5206, -0.286709, 12.099228], [4.932409, 2.048191, 11.437266], [3.5206, 4.441974, 10.759324], [4.932409, 6.776875, 10.097363], [3.5206, 0.649913, 9.417095], [4.932409, 3.016431, 8.821762], [3.5206, 5.376183, 8.066436], [4.932409, 7.687393, 7.431838], [3.5206, 1.630697, 6.783655], [4.932409, 3.914982, 6.162332], [6.344218, 6.234235, 17.330133], [7.756028, 0.186205, 16.924385], [6.344218, 1.96728, 18.621892], [7.756028, 4.391044, 18.980704], [6.344218, -1.683618, 19.920353], [7.756028, 0.587889, 20.543976], [6.344218, 2.988031, 21.191383], [7.756028, 5.304702, 21.759375], [6.344218, 1.185464, 0.437215], [7.756028, 3.502134, 1.005208], [6.344218, 5.902277, 1.652615], [7.756028, 8.173784, 2.276238], [6.344218, 2.099122, 3.215887], [7.756028, 4.522885, 3.574698], [6.344218, 6.30396, 5.272205], [7.756028, 0.255931, 4.866457], [6.344218, 2.575184, 16.034259], [7.756028, 4.859469, 15.412936], [6.344218, -1.197228, 14.764753], [7.756028, 1.113983, 14.130154], [6.344218, 3.473735, 13.374828], [7.756028, 5.840253, 12.779496], [6.344218, -0.286709, 12.099228], [7.756028, 2.048191, 11.437266], [6.344218, 4.441974, 10.759324], [7.756028, 6.776875, 10.097363], [6.344218, 0.649913, 9.417095], [7.756028, 3.016431, 8.821762], [6.344218, 5.376183, 8.066436], [7.756028, 7.687393, 7.431838], [6.344218, 1.630697, 6.783655], [7.756028, 3.914982, 6.162332]]}, "relaxed_by_dft_angstrom": {"symbols": ["Al", "Al", "Al", "Al", "Al", "Al", "Al", "Al", "Al", "Al", "Al", "Al", "Al", "Al", "Al", "Al", "Al", "Al", "Al", "Al", "Al", "Al", "Al", "Al", "Al", "Al", "Al", "Al", "Al", "Al", "Al", "Al", "Al", "Al", "Al", "Al", "Al", "Al", "Al", "Al", "Al", "Al", "Al", "Al", "Al", "Al", "Al", "Al", "Al", "Al", "Al", "Al", "Al", "Al", "Al", "Al", "Al", "Al", "Al", "Al", "Al", "Al", "Al", "Al", "Al", "Al", "Al", "Al", "Al", "Al", "Al", "Al", "Al", "Al", "Al", "Al", "Al", "Al", "Al", "Al", "Al", "Al", "Al", "Al", "Al", "Al", "Al", "Al", "Al", "Al", "Al", "Al", "Al", "Al", "Al", "Al"], "cell": [[8.470856, 0.0, 0.0], [0.0, 8.470856, 0.0], [0.0, -1.976533, 22.169873]], "positions": [[0.696981, 6.229001, 17.336479], [2.10879, 0.177222, 16.872557], [0.696981, 1.940327, 18.605692], [2.10879, 4.371226, 19.00581], [0.696981, -1.684727, 19.921226], [2.10879, 0.599334, 20.554629], [0.696981, 2.985345, 21.175423], [2.10879, 5.308832, 21.767718], [0.696981, 1.181334, 0.428872], [2.10879, 3.50482, 1.021167], [0.696981, 5.890831, 1.641961], [2.10879, 8.174893, 2.275364], [0.696981, 2.118939, 3.190781], [2.10879, 4.549839, 3.590899], [0.696981, 6.312944, 5.324033], [2.10879, 0.261165, 4.860111], [0.696981, 2.576846, 16.02574], [2.10879, 4.871409, 15.406802], [0.696981, -1.206397, 14.759712], [2.10879, 1.113511, 14.11714], [0.696981, 3.477314, 13.383515], [2.10879, 5.834682, 12.773413], [0.696981, -0.284554, 12.097152], [2.10879, 2.055143, 11.438552], [0.696981, 4.435023, 10.758039], [2.10879, 6.774719, 10.099438], [0.696981, 0.655483, 9.423177], [2.10879, 3.012851, 8.813076], [0.696981, 5.376655, 8.079451], [2.10879, 7.696562, 7.436878], [0.696981, 1.618757, 6.789789], [2.10879, 3.913319, 6.170851], [3.5206, 6.229001, 17.336479], [4.932409, 0.177222, 16.872557], [3.5206, 1.940327, 18.605692], [4.932409, 4.371226, 19.00581], [3.5206, -1.684727, 19.921226], [4.932409, 0.599334, 20.554629], [3.5206, 2.985345, 21.175423], [4.932409, 5.308832, 21.767718], [3.5206, 1.181334, 0.428872], [4.932409, 3.50482, 1.021167], [3.5206, 5.890831, 1.641961], [4.932409, 8.174893, 2.275364], [3.5206, 2.118939, 3.190781], [4.932409, 4.549839, 3.590899], [3.5206, 6.312944, 5.324033], [4.932409, 0.261165, 4.860111], [3.5206, 2.576846, 16.02574], [4.932409, 4.871409, 15.406802], [3.5206, -1.206397, 14.759712], [4.932409, 1.113511, 14.11714], [3.5206, 3.477314, 13.383515], [4.932409, 5.834682, 12.773413], [3.5206, -0.284554, 12.097152], [4.932409, 2.055143, 11.438552], [3.5206, 4.435023, 10.758039], [4.932409, 6.774719, 10.099438], [3.5206, 0.655483, 9.423177], [4.932409, 3.012851, 8.813076], [3.5206, 5.376655, 8.079451], [4.932409, 7.696562, 7.436878], [3.5206, 1.618757, 6.789789], [4.932409, 3.913319, 6.170851], [6.344218, 6.229001, 17.336479], [7.756028, 0.177222, 16.872557], [6.344218, 1.940327, 18.605692], [7.756028, 4.371226, 19.00581], [6.344218, -1.684727, 19.921226], [7.756028, 0.599334, 20.554629], [6.344218, 2.985345, 21.175423], [7.756028, 5.308832, 21.767718], [6.344218, 1.181334, 0.428872], [7.756028, 3.50482, 1.021167], [6.344218, 5.890831, 1.641961], [7.756028, 8.174893, 2.275364], [6.344218, 2.118939, 3.190781], [7.756028, 4.549839, 3.590899], [6.344218, 6.312944, 5.324033], [7.756028, 0.261165, 4.860111], [6.344218, 2.576846, 16.02574], [7.756028, 4.871409, 15.406802], [6.344218, -1.206397, 14.759712], [7.756028, 1.113511, 14.11714], [6.344218, 3.477314, 13.383515], [7.756028, 5.834682, 12.773413], [6.344218, -0.284554, 12.097152], [7.756028, 2.055143, 11.438552], [6.344218, 4.435023, 10.758039], [7.756028, 6.774719, 10.099438], [6.344218, 0.655483, 9.423177], [7.756028, 3.012851, 8.813076], [6.344218, 5.376655, 8.079451], [7.756028, 7.696562, 7.436878], [6.344218, 1.618757, 6.789789], [7.756028, 3.913319, 6.170851]]}}, {"cell": "Σ9(221) tilt boundary with one La", "site": "in place of one Al, 0.4 Å from site 5, with like sites only 2.82 Å apart, 14 neighbours at 3.06–3.33 Å and the next at 4.24", "energy_from_the_grain_eV": -2.09, "k_mesh": [6, 6, 2], "energy_eV": -57599.48167295246, "stress_GPa": [[-0.5702, 0.008, -0.1778], [0.008, -0.7449, 0.1225], [-0.1778, 0.1225, -1.1463]], "total_site_moment_bohr_magnetons": 0.0, "start_made_by": "relaxation in the learned potential PET-OMat", "start_angstrom": {"symbols": ["Al", "Al", "Al", "Al", "Al", "Al", "Al", "Al", "Al", "Al", "Al", "Al", "Al", "Al", "Al", "Al", "Al", "Al", "Al", "Al", "Al", "Al", "Al", "Al", "Al", "Al", "Al", "Al", "Al", "Al", "Al", "Al", "Al", "Al", "Al", "Al", "Al", "Al", "Al", "Al", "Al", "Al", "Al", "Al", "Al", "Al", "La", "Al", "Al", "Al", "Al", "Al", "Al", "Al", "Al", "Al", "Al", "Al", "Al", "Al", "Al", "Al", "Al", "Al", "Al", "Al", "Al", "Al", "Al", "Al", "Al", "Al", "Al", "Al", "Al", "Al", "Al", "Al", "Al", "Al", "Al", "Al", "Al", "Al", "Al", "Al", "Al", "Al", "Al", "Al", "Al", "Al", "Al", "Al", "Al", "Al"], "cell": [[8.470856, 0.0, 0.0], [0.0, 8.470856, 0.0], [0.0, -1.976533, 22.169873]], "positions": [[0.719303, 6.536639, 17.385791], [2.123372, 0.366085, 16.735183], [0.689093, 1.760762, 18.654284], [2.096476, 4.207934, 18.449735], [0.63707, -2.279438, 19.991387], [2.056767, 0.155836, 20.436463], [0.605427, 2.687169, 21.136734], [2.02823, 4.905075, 21.953984], [0.619919, 0.784764, 0.370821], [2.023112, 3.179594, 0.89287], [0.564464, 5.479206, 1.741576], [1.999093, 7.835254, 2.412017], [0.599483, 1.850532, 2.865492], [1.94124, 4.047323, 3.634111], [0.513208, 6.503821, 4.588239], [1.997197, 0.663175, 4.927179], [0.719109, 2.823373, 16.157254], [2.134562, 5.114105, 15.492938], [0.727882, -1.012011, 14.747291], [2.143317, 1.362916, 14.167681], [0.734872, 3.702831, 13.496012], [2.154595, 6.038661, 12.812926], [0.74788, -0.059842, 12.154075], [2.160976, 2.279919, 11.518719], [0.758246, 4.648049, 10.849822], [2.177562, 6.987924, 10.156585], [0.752959, 0.861675, 9.523382], [2.178407, 3.2188, 8.923664], [0.797433, 5.589039, 8.157016], [2.126477, 7.917065, 7.458933], [0.701295, 1.821574, 6.96119], [2.159156, 3.995689, 6.296023], [3.54537, 6.53742, 17.3842], [4.947052, 0.36853, 16.737162], [3.509208, 1.763056, 18.658591], [4.918723, 4.20599, 18.447572], [3.450061, -2.276078, 19.98901], [4.87821, 0.152797, 20.423177], [3.42296, 2.681027, 21.156585], [4.842285, 4.907949, 21.935184], [3.448528, 0.791094, 0.363649], [4.848822, 3.16795, 0.879651], [3.425255, 5.482391, 1.76767], [4.900548, 7.865937, 2.389001], [3.428137, 1.779859, 2.867961], [4.858478, 3.94349, 3.605107], [3.519324, 6.41772, 4.96578], [5.029904, 0.675764, 4.90542], [3.543066, 2.822579, 16.156822], [4.957557, 5.113878, 15.491351], [3.550736, -1.008696, 14.746511], [4.966109, 1.363569, 14.166196], [3.55972, 3.702856, 13.493746], [4.973539, 6.04068, 12.813361], [3.570194, -0.063402, 12.139444], [4.979995, 2.279302, 11.508305], [3.58017, 4.644164, 10.839207], [4.990838, 6.981395, 10.142409], [3.581491, 0.855686, 9.495288], [4.997341, 3.231779, 8.902257], [3.599564, 5.579591, 8.12782], [5.025587, 7.898606, 7.444482], [3.592935, 1.789706, 6.935664], [5.108134, 4.092447, 6.259462], [6.369294, 6.537693, 17.377603], [7.769897, 0.36732, 16.731949], [6.335809, 1.764655, 18.660082], [7.7444, 4.206335, 18.464938], [6.272352, -2.278838, 19.975957], [7.707718, 0.149149, 20.414109], [6.241052, 2.684881, 21.150848], [7.666663, 4.902854, 21.929167], [6.279134, 0.793706, 0.33363], [7.671404, 3.18083, 0.856398], [6.225492, 5.498445, 1.781648], [7.66267, 7.820246, 2.394768], [6.332558, 1.810206, 2.837567], [7.615084, 4.114092, 3.64393], [6.514069, 6.549354, 5.39425], [7.752198, 0.569242, 4.919644], [6.366983, 2.823232, 16.160088], [7.78176, 5.112443, 15.492443], [6.37274, -1.008957, 14.742947], [7.788475, 1.361026, 14.165421], [6.3809, 3.702156, 13.497264], [7.799162, 6.040662, 12.819538], [6.387203, -0.061652, 12.140259], [7.802291, 2.279631, 11.519926], [6.398311, 4.643962, 10.855312], [7.819915, 6.985342, 10.172226], [6.406075, 0.855371, 9.490711], [7.82188, 3.233062, 8.933586], [6.454286, 5.57935, 8.179794], [7.834798, 7.880101, 7.479432], [6.432199, 1.859195, 6.936851], [7.89022, 4.184355, 6.265459]]}, "relaxed_by_dft_angstrom": {"symbols": ["Al", "Al", "Al", "Al", "Al", "Al", "Al", "Al", "Al", "Al", "Al", "Al", "Al", "Al", "Al", "Al", "Al", "Al", "Al", "Al", "Al", "Al", "Al", "Al", "Al", "Al", "Al", "Al", "Al", "Al", "Al", "Al", "Al", "Al", "Al", "Al", "Al", "Al", "Al", "Al", "Al", "Al", "Al", "Al", "Al", "Al", "La", "Al", "Al", "Al", "Al", "Al", "Al", "Al", "Al", "Al", "Al", "Al", "Al", "Al", "Al", "Al", "Al", "Al", "Al", "Al", "Al", "Al", "Al", "Al", "Al", "Al", "Al", "Al", "Al", "Al", "Al", "Al", "Al", "Al", "Al", "Al", "Al", "Al", "Al", "Al", "Al", "Al", "Al", "Al", "Al", "Al", "Al", "Al", "Al", "Al"], "cell": [[8.470856, 0.0, 0.0], [0.0, 8.470856, 0.0], [0.0, -1.976533, 22.169873]], "positions": [[0.725224, 6.543849, 17.371098], [2.128875, 0.38462, 16.786903], [0.692947, 1.783379, 18.669742], [2.107689, 4.211768, 18.368859], [0.634028, -2.272096, 19.973703], [2.059869, 0.14516, 20.425846], [0.608996, 2.669594, 21.155206], [2.026267, 4.908182, 21.927393], [0.62214, 0.794546, 0.365698], [2.025274, 3.181816, 0.888652], [0.585811, 5.501369, 1.729608], [2.011803, 7.842226, 2.392805], [0.602414, 1.811712, 2.898616], [1.950625, 4.023898, 3.612963], [0.48713, 6.495017, 4.451739], [1.998174, 0.648498, 4.930474], [0.719819, 2.812668, 16.161086], [2.137801, 5.098313, 15.497015], [0.73003, -1.00506, 14.767515], [2.145507, 1.354996, 14.177021], [0.73698, 3.702467, 13.492801], [2.156319, 6.043016, 12.828483], [0.746663, -0.063316, 12.162799], [2.163545, 2.275583, 11.529341], [0.756139, 4.648807, 10.851555], [2.174401, 6.988037, 10.167798], [0.760849, 0.869612, 9.531895], [2.176197, 3.230706, 8.928485], [0.793828, 5.595469, 8.164645], [2.144475, 7.91595, 7.486658], [0.706714, 1.828517, 6.948653], [2.1456, 4.022315, 6.298341], [3.553558, 6.542825, 17.369878], [4.950973, 0.386485, 16.786713], [3.513622, 1.784528, 18.668143], [4.932441, 4.208801, 18.367353], [3.448706, -2.281679, 19.972586], [4.875499, 0.137721, 20.412099], [3.4261, 2.678674, 21.161083], [4.845459, 4.908887, 21.911471], [3.443404, 0.797812, 0.362269], [4.844983, 3.172796, 0.874665], [3.426674, 5.49917, 1.753046], [4.876235, 7.869478, 2.364968], [3.435794, 1.741412, 2.900452], [4.864949, 3.931099, 3.581082], [3.51876, 6.413273, 4.910132], [5.027139, 0.658531, 4.921923], [3.544767, 2.812169, 16.16008], [4.961912, 5.097758, 15.494345], [3.553439, -0.999982, 14.764195], [4.969119, 1.356327, 14.174745], [3.562836, 3.702687, 13.493561], [4.974617, 6.045205, 12.829446], [3.57049, -0.065978, 12.147444], [4.979314, 2.27601, 11.519743], [3.5798, 4.649206, 10.844467], [4.990668, 6.984361, 10.155886], [3.579992, 0.860862, 9.50102], [4.993835, 3.241689, 8.907305], [3.59608, 5.585577, 8.138885], [4.999759, 7.906918, 7.478892], [3.582567, 1.793958, 6.924535], [5.085993, 4.097818, 6.261634], [6.377899, 6.543697, 17.361257], [7.775027, 0.386345, 16.779324], [6.336871, 1.782649, 18.673981], [7.755206, 4.214133, 18.403364], [6.270131, -2.276016, 19.956827], [7.70595, 0.147512, 20.423572], [6.238499, 2.671234, 21.164369], [7.66835, 4.902258, 21.89587], [6.266064, 0.801433, 0.330771], [7.669577, 3.176396, 0.864195], [6.217249, 5.51912, 1.766164], [7.656362, 7.826722, 2.353867], [6.319737, 1.776802, 2.871852], [7.620306, 4.089175, 3.609632], [6.523822, 6.550063, 5.478875], [7.75056, 0.527337, 4.927054], [6.369978, 2.813526, 16.16469], [7.784225, 5.096811, 15.499891], [6.376124, -1.001702, 14.761746], [7.790841, 1.353655, 14.172478], [6.385175, 3.702148, 13.495112], [7.800887, 6.044213, 12.836866], [6.390822, -0.063892, 12.149641], [7.805287, 2.278259, 11.519525], [6.398014, 4.64473, 10.857412], [7.818354, 6.979021, 10.191772], [6.402007, 0.864255, 9.503031], [7.820331, 3.238947, 8.927249], [6.43287, 5.585968, 8.189466], [7.834294, 7.895893, 7.531568], [6.424725, 1.859162, 6.926253], [7.877854, 4.186107, 6.260049]]}}, {"cell": "Σ9(221) tilt boundary with one La", "site": "in place of one Al, 0.9 Å from site 2, with like sites only 2.82 Å apart, 15 neighbours at 3.03–3.62 Å and the next at 4.28", "energy_from_the_grain_eV": -2.071, "k_mesh": [6, 6, 2], "energy_eV": -57599.40595735463, "stress_GPa": [[-0.5789, -0.0, -0.0], [-0.0, -0.8794, -0.1173], [-0.0, -0.1173, -1.6242]], "total_site_moment_bohr_magnetons": 0.0, "start_made_by": "relaxation in the learned potential PET-OMat", "start_angstrom": {"symbols": ["Al", "Al", "Al", "Al", "Al", "Al", "Al", "Al", "Al", "Al", "Al", "Al", "Al", "Al", "Al", "Al", "Al", "Al", "Al", "Al", "Al", "Al", "Al", "Al", "Al", "Al", "Al", "Al", "Al", "Al", "Al", "Al", "Al", "Al", "Al", "Al", "Al", "Al", "Al", "Al", "Al", "Al", "Al", "Al", "Al", "Al", "Al", "Al", "Al", "Al", "Al", "Al", "Al", "Al", "Al", "Al", "Al", "Al", "Al", "Al", "Al", "Al", "Al", "Al", "Al", "Al", "Al", "Al", "Al", "Al", "Al", "Al", "Al", "Al", "Al", "La", "Al", "Al", "Al", "Al", "Al", "Al", "Al", "Al", "Al", "Al", "Al", "Al", "Al", "Al", "Al", "Al", "Al", "Al", "Al", "Al"], "cell": [[8.470856, 0.0, 0.0], [0.0, 8.470856, 0.0], [0.0, -1.976533, 22.169873]], "positions": [[0.696302, 6.226691, 17.3161], [2.105936, 0.148773, 16.793276], [0.686066, 1.807325, 18.565543], [2.100121, 4.266363, 18.85348], [0.675763, -1.783056, 19.895824], [2.098654, 0.490494, 20.491554], [0.676824, 2.921502, 21.048931], [2.123411, 5.219825, 21.647453], [0.706855, 1.034769, 0.437673], [2.141987, 3.489718, 0.841763], [0.718449, 5.75751, 1.464624], [2.217821, 7.989906, 2.20847], [1.23242, 2.131965, 2.880229], [2.120456, 4.761402, 3.579745], [0.732711, 6.295548, 5.538436], [2.043208, 0.215935, 4.841791], [0.699364, 2.60109, 16.041454], [2.106508, 4.877751, 15.400386], [0.697405, -1.210323, 14.743496], [2.108517, 1.132188, 14.123739], [0.69836, 3.485376, 13.405035], [2.112261, 5.843117, 12.786805], [0.698467, -0.271539, 12.126027], [2.109268, 2.076681, 11.459845], [0.704161, 4.444783, 10.801285], [2.121395, 6.797016, 10.148484], [0.697776, 0.667462, 9.490766], [2.116708, 3.024643, 8.819582], [0.724775, 5.419631, 8.208981], [2.118242, 7.732397, 7.493434], [0.701996, 1.601717, 6.894677], [2.095271, 3.931162, 6.192493], [3.521543, 6.216945, 17.304492], [4.937151, 0.148773, 16.793276], [3.521543, 1.79733, 18.530884], [4.942965, 4.266363, 18.85348], [3.521543, -1.758699, 19.864088], [4.944433, 0.490494, 20.491554], [3.521543, 2.926073, 20.954819], [4.919676, 5.219825, 21.647453], [3.521543, 1.117077, 0.399699], [4.9011, 3.489718, 0.841763], [3.521543, 5.737749, 1.427731], [4.825266, 7.989906, 2.20847], [3.521543, 2.50001, 4.202493], [4.922631, 4.761402, 3.579745], [3.521543, 6.365776, 5.464954], [4.999879, 0.215935, 4.841791], [3.521543, 2.60515, 16.027427], [4.936578, 4.877751, 15.400386], [3.521543, -1.207333, 14.744062], [4.93457, 1.132188, 14.123739], [3.521543, 3.48847, 13.39911], [4.930826, 5.843117, 12.786805], [3.521543, -0.259382, 12.1282], [4.933818, 2.076681, 11.459845], [3.521543, 4.44205, 10.783076], [4.921692, 6.797016, 10.148484], [3.521543, 0.675409, 9.473064], [4.926379, 3.024643, 8.819582], [3.521543, 5.370062, 8.122865], [4.924844, 7.732397, 7.493434], [3.521543, 1.586193, 6.829699], [4.947815, 3.931162, 6.192493], [6.346784, 6.226691, 17.3161], [7.756971, 0.154205, 16.791924], [6.357021, 1.807325, 18.565543], [7.756971, 4.278048, 18.883397], [6.367324, -1.783056, 19.895824], [7.756971, 0.519179, 20.578238], [6.366263, 2.921502, 21.048931], [7.756971, 5.270281, 21.820584], [6.336232, 1.034769, 0.437673], [7.756971, 3.358847, 1.061279], [6.324638, 5.75751, 1.464624], [7.756971, 8.01506, 3.16077], [5.810667, 2.131965, 2.880229], [7.756971, 4.686186, 3.620782], [6.310376, 6.295548, 5.538436], [7.756971, 2.184844, 4.645279], [6.343723, 2.60109, 16.041454], [7.756971, 4.87827, 15.406175], [6.345681, -1.210323, 14.743496], [7.756971, 1.130283, 14.128551], [6.344727, 3.485376, 13.405035], [7.756971, 5.841038, 12.779199], [6.34462, -0.271539, 12.126027], [7.756971, 2.067877, 11.478483], [6.338926, 4.444783, 10.801285], [7.756971, 6.806243, 10.125456], [6.345311, 0.667462, 9.490766], [7.756971, 3.033684, 8.885324], [6.318312, 5.419631, 8.208981], [7.756971, 7.757407, 7.424092], [6.341091, 1.601717, 6.894677], [7.756971, 4.062034, 6.376227]]}, "relaxed_by_dft_angstrom": {"symbols": ["Al", "Al", "Al", "Al", "Al", "Al", "Al", "Al", "Al", "Al", "Al", "Al", "Al", "Al", "Al", "Al", "Al", "Al", "Al", "Al", "Al", "Al", "Al", "Al", "Al", "Al", "Al", "Al", "Al", "Al", "Al", "Al", "Al", "Al", "Al", "Al", "Al", "Al", "Al", "Al", "Al", "Al", "Al", "Al", "Al", "Al", "Al", "Al", "Al", "Al", "Al", "Al", "Al", "Al", "Al", "Al", "Al", "Al", "Al", "Al", "Al", "Al", "Al", "Al", "Al", "Al", "Al", "Al", "Al", "Al", "Al", "Al", "Al", "Al", "Al", "La", "Al", "Al", "Al", "Al", "Al", "Al", "Al", "Al", "Al", "Al", "Al", "Al", "Al", "Al", "Al", "Al", "Al", "Al", "Al", "Al"], "cell": [[8.470856, 0.0, 0.0], [0.0, 8.470856, 0.0], [0.0, -1.976533, 22.169873]], "positions": [[0.69511, 6.246833, 17.312162], [2.103504, 0.162123, 16.811491], [0.682837, 1.815335, 18.574677], [2.099182, 4.267309, 18.822642], [0.681297, -1.78897, 19.902255], [2.098031, 0.484135, 20.482926], [0.676595, 2.923787, 21.055529], [2.114003, 5.209319, 21.648073], [0.703281, 1.043468, 0.429471], [2.133687, 3.493701, 0.82626], [0.722387, 5.778301, 1.470148], [2.217077, 8.010155, 2.184386], [1.244782, 2.114589, 2.909283], [2.114737, 4.73634, 3.564864], [0.723918, 6.284964, 5.506706], [2.076896, 0.187636, 4.846326], [0.699171, 2.60215, 16.051574], [2.10837, 4.877584, 15.414371], [0.698059, -1.201364, 14.747701], [2.109356, 1.135221, 14.128413], [0.699058, 3.487306, 13.41028], [2.112636, 5.844801, 12.791332], [0.698889, -0.267817, 12.127285], [2.107723, 2.074235, 11.463726], [0.700214, 4.444538, 10.805416], [2.114707, 6.79776, 10.152288], [0.69834, 0.667267, 9.486079], [2.108009, 3.022519, 8.832109], [0.714297, 5.414787, 8.196676], [2.112983, 7.724392, 7.499051], [0.699903, 1.607382, 6.865286], [2.097558, 3.943939, 6.20168], [3.521543, 6.242411, 17.298322], [4.939583, 0.162123, 16.811491], [3.521543, 1.804771, 18.545021], [4.943905, 4.267309, 18.822642], [3.521543, -1.779744, 19.860683], [4.945056, 0.484135, 20.482926], [3.521543, 2.921957, 20.971925], [4.929083, 5.209319, 21.648073], [3.521543, 1.114355, 0.365161], [4.9094, 3.493701, 0.82626], [3.521543, 5.752863, 1.445851], [4.82601, 8.010155, 2.184386], [3.521543, 2.497383, 4.262522], [4.928349, 4.73634, 3.564864], [3.521543, 6.334845, 5.459965], [4.966191, 0.187636, 4.846326], [3.521543, 2.600203, 16.036046], [4.934716, 4.877584, 15.414371], [3.521543, -1.199625, 14.747787], [4.93373, 1.135221, 14.128413], [3.521543, 3.49166, 13.401792], [4.930451, 5.844801, 12.791332], [3.521543, -0.258653, 12.129743], [4.935364, 2.074235, 11.463726], [3.521543, 4.443399, 10.784292], [4.928379, 6.79776, 10.152288], [3.521543, 0.670951, 9.479387], [4.935077, 3.022519, 8.832109], [3.521543, 5.379342, 8.133725], [4.930104, 7.724392, 7.499051], [3.521543, 1.599031, 6.84684], [4.945529, 3.943939, 6.20168], [6.347976, 6.246833, 17.312162], [7.756971, 0.165913, 16.813884], [6.360249, 1.815335, 18.574677], [7.756971, 4.286458, 18.863873], [6.36179, -1.78897, 19.902255], [7.756971, 0.50419, 20.570254], [6.366491, 2.923787, 21.055529], [7.756971, 5.255412, 21.797048], [6.339806, 1.043468, 0.429471], [7.756971, 3.374022, 1.036503], [6.320699, 5.778301, 1.470148], [7.756971, 8.012679, 3.163132], [5.798304, 2.114589, 2.909283], [7.756971, 4.658193, 3.59231], [6.319169, 6.284964, 5.506706], [7.756971, 2.189931, 4.632047], [6.343916, 2.60215, 16.051574], [7.756971, 4.879145, 15.416238], [6.345028, -1.201364, 14.747701], [7.756971, 1.134355, 14.134129], [6.344028, 3.487306, 13.41028], [7.756971, 5.842177, 12.787216], [6.344198, -0.267817, 12.127285], [7.756971, 2.066283, 11.479507], [6.342872, 4.444538, 10.805416], [7.756971, 6.807077, 10.14266], [6.344747, 0.667267, 9.486079], [7.756971, 3.025594, 8.878213], [6.32879, 5.414787, 8.196676], [7.756971, 7.742717, 7.437846], [6.343184, 1.607382, 6.865286], [7.756971, 4.055267, 6.350323]]}}, {"cell": "Σ9(221) tilt boundary with one La", "site": "in place of one Al, 0.9 Å from site 3, with like sites only 2.82 Å apart, 15 neighbours at 3.03–3.56 Å and the next at 4.31", "energy_from_the_grain_eV": -1.925, "k_mesh": [6, 6, 2], "energy_eV": -57599.23790630926, "stress_GPa": [[-0.6197, -0.0, -0.0], [-0.0, -0.861, -0.1007], [-0.0, -0.1007, -1.772]], "total_site_moment_bohr_magnetons": 0.0, "start_made_by": "relaxation in the learned potential PET-OMat", "start_angstrom": {"symbols": ["Al", "Al", "Al", "Al", "Al", "Al", "Al", "Al", "Al", "Al", "Al", "Al", "Al", "Al", "Al", "Al", "Al", "Al", "Al", "Al", "Al", "Al", "Al", "Al", "Al", "Al", "Al", "Al", "Al", "Al", "Al", "La", "Al", "Al", "Al", "Al", "Al", "Al", "Al", "Al", "Al", "Al", "Al", "Al", "Al", "Al", "Al", "Al", "Al", "Al", "Al", "Al", "Al", "Al", "Al", "Al", "Al", "Al", "Al", "Al", "Al", "Al", "Al", "Al", "Al", "Al", "Al", "Al", "Al", "Al", "Al", "Al", "Al", "Al", "Al", "Al", "Al", "Al", "Al", "Al", "Al", "Al", "Al", "Al", "Al", "Al", "Al", "Al", "Al", "Al", "Al", "Al", "Al", "Al", "Al", "Al"], "cell": [[8.470856, 0.0, 0.0], [0.0, 8.470856, 0.0], [0.0, -1.976533, 22.169873]], "positions": [[0.696339, 6.178751, 17.337973], [2.109734, 0.128293, 16.906954], [0.699108, 1.921075, 18.590429], [2.109734, 4.353529, 18.981333], [0.692452, -1.649628, 19.875321], [2.109734, 0.639087, 20.563608], [0.696503, 3.005613, 21.105452], [2.109734, 5.343124, 21.690834], [0.671752, 1.221771, 0.317467], [2.109734, 3.575718, 1.067713], [0.675637, 5.897268, 1.500877], [2.109734, 8.296262, 2.098749], [0.667281, 2.094461, 2.970098], [2.109734, 6.359753, 3.757954], [0.2132, 6.371847, 5.605072], [2.109734, 0.365878, 4.848401], [0.698772, 2.526597, 16.033861], [2.109734, 4.820641, 15.433043], [0.699748, -1.249358, 14.801805], [2.109734, 1.066636, 14.145808], [0.703209, 3.435363, 13.420525], [2.109734, 5.786681, 12.818294], [0.705697, -0.347489, 12.154207], [2.109734, 2.019825, 11.485381], [0.711667, 4.385341, 10.803694], [2.109734, 6.71167, 10.121857], [0.715454, 0.599972, 9.540866], [2.109734, 3.011181, 8.781153], [0.680825, 5.288739, 8.076798], [2.109734, 7.589943, 7.43802], [0.671259, 1.503185, 6.982685], [2.109734, 3.75894, 5.34561], [3.523129, 6.178751, 17.337973], [4.935695, 0.130113, 16.919769], [3.52036, 1.921075, 18.590429], [4.930663, 4.368474, 19.012386], [3.527016, -1.649628, 19.875321], [4.946377, 0.621891, 20.527012], [3.522965, 3.005613, 21.105452], [4.945929, 5.341025, 21.756031], [3.547716, 1.221771, 0.317467], [4.941998, 3.541526, 0.981903], [3.54383, 5.897268, 1.500877], [4.928448, 8.192451, 2.27306], [3.552186, 2.094461, 2.970098], [4.814941, 4.52655, 3.614673], [4.006268, 6.371847, 5.605072], [4.943681, 0.507054, 4.880598], [3.520696, 2.526597, 16.033861], [4.932813, 4.817287, 15.431981], [3.51972, -1.249358, 14.801805], [4.931493, 1.057171, 14.160624], [3.516259, 3.435363, 13.420525], [4.9266, 5.781329, 12.826234], [3.513771, -0.347489, 12.154207], [4.921073, 2.007891, 11.531445], [3.507801, 4.385341, 10.803694], [4.921838, 6.706133, 10.178068], [3.504014, 0.599972, 9.540866], [4.940613, 2.959202, 8.932886], [3.538643, 5.288739, 8.076798], [4.978903, 7.707495, 7.61291], [3.548208, 1.503185, 6.982685], [5.046972, 3.774719, 6.238779], [6.345162, 6.178033, 17.340562], [7.754629, 0.130113, 16.919769], [6.345162, 1.949982, 18.596314], [7.759661, 4.368474, 19.012386], [6.345162, -1.661416, 19.890332], [7.743947, 0.621891, 20.527012], [6.345162, 3.010933, 21.148923], [7.744395, 5.341025, 21.756031], [6.345162, 1.175049, 0.397251], [7.748325, 3.541526, 0.981903], [6.345162, 5.862305, 1.630894], [7.761876, 8.192451, 2.27306], [6.345162, 2.203477, 3.05634], [7.875383, 4.52655, 3.614673], [6.345162, 6.720624, 4.323191], [7.746643, 0.507054, 4.880598], [6.345162, 2.523444, 16.032186], [7.757511, 4.817287, 15.431981], [6.345162, -1.256744, 14.806158], [7.758831, 1.057171, 14.160624], [6.345162, 3.432733, 13.424395], [7.763724, 5.781329, 12.826234], [6.345162, -0.353868, 12.181495], [7.769251, 2.007891, 11.531445], [6.345162, 4.394569, 10.829062], [7.768486, 6.706133, 10.178068], [6.345162, 0.610715, 9.628216], [7.749711, 2.959202, 8.932886], [6.345162, 5.332183, 8.136637], [7.711421, 7.707495, 7.61291], [6.345162, 1.505168, 7.007517], [7.643352, 3.774719, 6.238779]]}, "relaxed_by_dft_angstrom": {"symbols": ["Al", "Al", "Al", "Al", "Al", "Al", "Al", "Al", "Al", "Al", "Al", "Al", "Al", "Al", "Al", "Al", "Al", "Al", "Al", "Al", "Al", "Al", "Al", "Al", "Al", "Al", "Al", "Al", "Al", "Al", "Al", "La", "Al", "Al", "Al", "Al", "Al", "Al", "Al", "Al", "Al", "Al", "Al", "Al", "Al", "Al", "Al", "Al", "Al", "Al", "Al", "Al", "Al", "Al", "Al", "Al", "Al", "Al", "Al", "Al", "Al", "Al", "Al", "Al", "Al", "Al", "Al", "Al", "Al", "Al", "Al", "Al", "Al", "Al", "Al", "Al", "Al", "Al", "Al", "Al", "Al", "Al", "Al", "Al", "Al", "Al", "Al", "Al", "Al", "Al", "Al", "Al", "Al", "Al", "Al", "Al"], "cell": [[8.470856, 0.0, 0.0], [0.0, 8.470856, 0.0], [0.0, -1.976533, 22.169873]], "positions": [[0.699574, 6.179556, 17.333555], [2.109734, 0.131013, 16.921471], [0.696773, 1.94032, 18.591752], [2.109734, 4.365986, 18.982509], [0.697127, -1.665007, 19.876611], [2.109734, 0.62465, 20.530525], [0.69702, 3.002859, 21.118242], [2.109734, 5.330919, 21.710753], [0.681031, 1.213417, 0.321723], [2.109734, 3.550794, 1.026294], [0.686479, 5.891154, 1.543587], [2.109734, 8.295163, 2.12091], [0.674965, 2.076128, 2.977932], [2.109734, 6.361513, 3.768236], [0.208398, 6.367265, 5.556221], [2.109734, 0.371446, 4.872119], [0.700522, 2.531927, 16.033413], [2.109734, 4.824201, 15.430256], [0.698655, -1.247669, 14.801543], [2.109734, 1.06644, 14.156167], [0.702734, 3.435901, 13.423977], [2.109734, 5.78409, 12.816655], [0.705815, -0.346819, 12.158598], [2.109734, 2.016575, 11.492746], [0.709167, 4.388622, 10.80398], [2.109734, 6.716182, 10.127612], [0.715544, 0.604016, 9.529403], [2.109734, 3.00283, 8.80371], [0.692368, 5.294711, 8.0925], [2.109734, 7.600573, 7.442428], [0.668282, 1.5329, 6.978578], [2.109734, 3.766753, 5.325946], [3.519894, 6.179556, 17.333555], [4.933265, 0.132606, 16.92571], [3.522695, 1.94032, 18.591752], [4.931235, 4.37725, 19.007563], [3.522341, -1.665007, 19.876611], [4.939084, 0.613315, 20.512859], [3.522448, 3.002859, 21.118242], [4.936571, 5.323015, 21.757466], [3.538436, 1.213417, 0.321723], [4.93671, 3.533393, 0.962251], [3.532989, 5.891154, 1.543587], [4.92525, 8.196396, 2.265929], [3.544503, 2.076128, 2.977932], [4.867993, 4.47589, 3.609583], [4.01107, 6.367265, 5.556221], [4.936556, 0.502528, 4.891354], [3.518946, 2.531927, 16.033413], [4.933375, 4.822598, 15.437394], [3.520813, -1.247669, 14.801543], [4.930537, 1.061458, 14.167262], [3.516734, 3.435901, 13.423977], [4.930158, 5.78352, 12.830237], [3.513653, -0.346819, 12.158598], [4.926486, 2.00501, 11.528193], [3.510301, 4.388622, 10.80398], [4.92273, 6.715039, 10.183554], [3.503924, 0.604016, 9.529403], [4.934244, 2.963464, 8.938217], [3.5271, 5.294711, 8.0925], [4.969553, 7.708369, 7.607262], [3.551186, 1.5329, 6.978578], [5.04277, 3.808245, 6.271413], [6.345162, 6.184458, 17.344003], [7.757058, 0.132606, 16.92571], [6.345162, 1.962249, 18.594124], [7.759089, 4.37725, 19.007563], [6.345162, -1.672748, 19.901567], [7.75124, 0.613315, 20.512859], [6.345162, 3.005538, 21.139692], [7.753753, 5.323015, 21.757466], [6.345162, 1.17641, 0.382513], [7.753614, 3.533393, 0.962251], [6.345162, 5.874896, 1.613624], [7.765074, 8.196396, 2.265929], [6.345162, 2.150834, 3.031842], [7.822331, 4.47589, 3.609583], [6.345162, 6.735977, 4.240926], [7.753768, 0.502528, 4.891354], [6.345162, 2.529735, 16.035735], [7.756949, 4.822598, 15.437394], [6.345162, -1.254648, 14.807936], [7.759787, 1.061458, 14.167262], [6.345162, 3.432754, 13.43059], [7.760166, 5.78352, 12.830237], [6.345162, -0.349596, 12.178878], [7.763838, 2.00501, 11.528193], [6.345162, 4.391006, 10.838601], [7.767594, 6.715039, 10.183554], [6.345162, 0.611545, 9.601644], [7.75608, 2.963464, 8.938217], [6.345162, 5.341188, 8.167462], [7.72077, 7.708369, 7.607262], [6.345162, 1.53051, 6.991962], [7.647554, 3.808245, 6.271413]]}}, {"cell": "Σ9(221) tilt boundary with one La", "site": "interstitial, with like sites only 2.74 Å apart, 17 neighbours at 3.15–3.85 Å and the next at 4.35", "energy_from_the_grain_eV": -1.785, "k_mesh": [6, 6, 2], "energy_eV": -58139.30752480386, "stress_GPa": [[-1.4666, -0.0187, 0.0165], [-0.0187, -1.5656, -0.2417], [0.0165, -0.2417, -2.7708]], "total_site_moment_bohr_magnetons": 0.0, "start_made_by": "relaxation in the learned potential PET-OMat", "start_angstrom": {"symbols": ["Al", "Al", "Al", "Al", "Al", "Al", "Al", "Al", "Al", "Al", "Al", "Al", "Al", "Al", "Al", "Al", "Al", "Al", "Al", "Al", "Al", "Al", "Al", "Al", "Al", "Al", "Al", "Al", "Al", "Al", "Al", "Al", "Al", "Al", "Al", "Al", "Al", "Al", "Al", "Al", "Al", "Al", "Al", "Al", "Al", "Al", "Al", "Al", "Al", "Al", "Al", "Al", "Al", "Al", "Al", "Al", "Al", "Al", "Al", "Al", "Al", "Al", "Al", "Al", "Al", "Al", "Al", "Al", "Al", "Al", "Al", "Al", "Al", "Al", "Al", "Al", "Al", "Al", "Al", "Al", "Al", "Al", "Al", "Al", "Al", "Al", "Al", "Al", "Al", "Al", "Al", "Al", "Al", "Al", "Al", "Al", "La"], "cell": [[8.470856, 0.0, 0.0], [0.0, 8.470856, 0.0], [0.0, -1.976533, 22.169873]], "positions": [[0.753561, 4.662829, 17.512863], [3.380411, 2.440629, 15.861374], [0.659203, 1.868264, 18.551838], [2.088885, 3.952479, 19.700898], [0.677508, -2.115347, 20.000145], [2.085398, 0.276235, 20.531816], [0.637913, 2.545153, 21.386088], [2.085424, 4.960449, 22.101829], [0.670791, 0.781675, 0.457505], [2.08384, 3.099953, 1.069417], [0.670202, 5.502132, 1.819931], [2.082976, 7.792951, 2.502571], [0.66725, 1.776921, 3.066275], [2.08138, 4.109503, 3.65839], [0.655244, 6.348396, 4.944114], [2.069503, 0.331012, 4.940593], [0.651641, 2.649354, 15.832825], [2.047089, 5.164801, 15.165461], [0.575977, -1.039922, 14.607931], [2.020793, 1.247081, 13.945125], [0.621521, 3.679941, 13.298601], [2.049493, 6.0321, 12.592974], [0.622045, -0.093715, 11.988023], [2.046556, 2.245574, 11.370402], [0.632148, 4.610371, 10.693281], [2.051508, 6.981388, 10.049716], [0.639585, 0.837662, 9.35086], [2.054673, 3.185858, 8.784232], [0.642254, 5.582713, 8.089284], [2.053004, 7.83537, 7.397811], [0.646948, 1.823363, 6.749385], [2.056091, 4.184478, 6.238165], [5.041178, 6.489541, 17.724171], [4.984208, 0.419015, 16.603919], [3.548716, 1.82723, 18.612612], [4.986922, 4.002853, 19.499152], [3.497578, -2.111739, 20.004237], [4.919595, 0.247139, 20.530593], [3.533785, 2.546449, 21.392178], [4.899634, 4.941037, 22.039181], [3.498849, 0.782136, 0.458151], [4.915895, 3.087324, 1.083155], [3.494039, 5.502821, 1.822386], [4.903085, 7.783667, 2.488881], [3.489311, 1.778086, 3.065463], [4.905881, 4.108582, 3.658768], [3.476064, 6.348547, 4.941203], [4.888682, 0.320412, 4.938613], [3.385734, 4.550313, 17.451298], [4.865986, 5.081423, 15.279666], [3.52959, -1.016171, 14.585942], [4.913363, 1.334143, 13.963665], [3.45896, 3.649048, 13.328508], [4.883343, 6.008066, 12.660814], [3.470249, -0.082822, 11.987997], [4.872331, 2.245425, 11.3577], [3.46555, 4.603855, 10.705751], [4.875137, 6.966396, 10.067903], [3.463923, 0.838956, 9.349841], [4.878991, 3.182048, 8.77569], [3.465389, 5.581012, 8.094601], [4.876113, 7.834041, 7.405296], [3.47264, 1.823264, 6.74784], [4.878085, 4.189516, 6.237039], [7.594896, 6.652045, 17.742701], [7.698879, 0.513357, 16.534194], [6.339189, 1.738823, 18.66545], [7.658239, 3.99751, 19.521347], [6.321118, -2.100768, 20.115523], [7.740817, 0.250875, 20.512537], [6.322237, 2.558878, 21.404371], [7.739397, 4.945655, 22.046025], [6.321413, 0.775028, 0.51247], [7.724349, 3.087004, 1.080088], [6.317016, 5.507632, 1.82395], [7.733374, 7.782957, 2.492648], [6.314158, 1.779068, 3.093093], [7.729981, 4.10864, 3.65593], [6.301118, 6.349534, 4.933865], [7.721024, 0.320657, 4.941045], [6.240801, 2.835443, 16.054359], [7.647165, 5.088124, 15.348328], [6.291164, -1.065188, 14.70162], [7.656067, 1.340975, 13.940654], [6.281276, 3.673941, 13.324931], [7.681249, 6.004263, 12.678269], [6.283095, -0.104448, 12.011188], [7.693535, 2.246243, 11.345084], [6.284635, 4.603951, 10.694799], [7.695384, 6.96341, 10.07135], [6.285735, 0.830222, 9.351036], [7.699099, 3.182717, 8.770025], [6.289417, 5.581957, 8.089922], [7.698964, 7.835889, 7.408607], [6.294005, 1.822581, 6.744398], [7.701653, 4.188624, 6.233943], [2.099468, -0.723909, 17.397365]]}, "relaxed_by_dft_angstrom": {"symbols": ["Al", "Al", "Al", "Al", "Al", "Al", "Al", "Al", "Al", "Al", "Al", "Al", "Al", "Al", "Al", "Al", "Al", "Al", "Al", "Al", "Al", "Al", "Al", "Al", "Al", "Al", "Al", "Al", "Al", "Al", "Al", "Al", "Al", "Al", "Al", "Al", "Al", "Al", "Al", "Al", "Al", "Al", "Al", "Al", "Al", "Al", "Al", "Al", "Al", "Al", "Al", "Al", "Al", "Al", "Al", "Al", "Al", "Al", "Al", "Al", "Al", "Al", "Al", "Al", "Al", "Al", "Al", "Al", "Al", "Al", "Al", "Al", "Al", "Al", "Al", "Al", "Al", "Al", "Al", "Al", "Al", "Al", "Al", "Al", "Al", "Al", "Al", "Al", "Al", "Al", "Al", "Al", "Al", "Al", "Al", "Al", "La"], "cell": [[8.470856, 0.0, 0.0], [0.0, 8.470856, 0.0], [0.0, -1.976533, 22.169873]], "positions": [[0.758679, 4.651829, 17.502571], [3.425127, 2.539502, 15.895731], [0.629985, 1.897599, 18.617927], [2.077457, 3.995374, 19.666702], [0.673284, -2.111224, 19.992629], [2.080042, 0.258772, 20.532951], [0.636452, 2.562018, 21.397375], [2.081453, 4.96661, 22.085417], [0.667044, 0.800107, 0.464243], [2.081004, 3.114451, 1.066196], [0.670556, 5.519321, 1.846352], [2.082707, 7.797948, 2.506539], [0.668614, 1.756901, 3.090312], [2.084654, 4.07625, 3.652718], [0.658327, 6.363628, 4.87318], [2.069458, 0.343151, 4.948764], [0.673267, 2.601915, 15.880472], [2.05798, 5.107752, 15.173891], [0.592081, -1.05016, 14.590553], [2.047765, 1.223933, 13.997305], [0.63411, 3.641635, 13.303791], [2.052511, 6.013911, 12.608675], [0.634121, -0.110482, 11.993184], [2.05165, 2.218191, 11.364609], [0.634655, 4.600497, 10.69876], [2.051173, 6.964001, 10.04345], [0.640376, 0.818531, 9.340974], [2.052854, 3.182568, 8.782132], [0.638036, 5.571054, 8.085813], [2.050062, 7.816171, 7.380368], [0.64407, 1.834604, 6.749917], [2.051295, 4.201667, 6.230428], [5.031235, 6.554468, 17.704273], [4.963502, 0.465056, 16.614666], [3.529116, 1.888984, 18.626681], [4.972957, 4.036195, 19.481375], [3.484125, -2.108692, 19.991722], [4.897307, 0.23985, 20.552906], [3.524218, 2.563027, 21.397249], [4.897979, 4.950002, 22.041346], [3.495616, 0.800084, 0.465154], [4.90898, 3.113282, 1.083111], [3.494895, 5.519331, 1.846872], [4.903342, 7.794035, 2.502124], [3.48975, 1.757119, 3.090823], [4.905335, 4.081903, 3.653361], [3.480703, 6.363161, 4.872325], [4.890659, 0.339993, 4.950007], [3.379615, 4.607792, 17.484586], [4.883935, 5.058861, 15.301124], [3.520549, -1.046643, 14.580463], [4.908716, 1.302418, 13.963998], [3.469933, 3.631535, 13.311364], [4.888082, 5.995326, 12.673298], [3.469487, -0.107195, 11.992531], [4.879817, 2.224374, 11.346227], [3.468265, 4.599114, 10.701509], [4.876275, 6.954621, 10.059588], [3.462871, 0.819527, 9.340612], [4.876618, 3.178818, 8.773433], [3.46438, 5.570755, 8.086875], [4.875008, 7.816931, 7.386159], [3.470357, 1.834357, 6.749413], [4.876013, 4.203256, 6.229625], [7.588312, 6.613171, 17.717549], [7.6684, 0.495524, 16.596608], [6.313817, 1.779753, 18.680112], [7.651001, 4.033568, 19.491135], [6.311395, -2.088921, 20.103262], [7.737431, 0.238514, 20.543306], [6.314668, 2.574708, 21.411325], [7.735248, 4.951335, 22.043151], [6.31707, 0.801327, 0.516267], [7.723113, 3.112778, 1.081088], [6.318019, 5.519489, 1.84181], [7.733142, 7.794164, 2.502917], [6.314449, 1.765145, 3.113207], [7.735423, 4.081227, 3.652018], [6.305127, 6.372031, 4.865601], [7.719217, 0.340242, 4.950349], [6.281815, 2.806928, 16.007966], [7.690734, 5.061124, 15.324165], [6.294094, -1.078649, 14.705741], [7.673917, 1.308386, 13.959048], [6.289509, 3.653669, 13.313199], [7.688344, 5.995231, 12.67958], [6.288658, -0.127534, 12.017917], [7.695805, 2.22539, 11.343699], [6.287319, 4.599307, 10.696009], [7.696513, 6.953263, 10.06026], [6.287095, 0.80952, 9.348943], [7.699598, 3.17883, 8.772191], [6.286676, 5.570583, 8.084823], [7.69546, 7.817117, 7.386449], [6.292381, 1.831935, 6.752142], [7.696479, 4.203245, 6.2285], [2.078819, -0.669114, 17.353985]]}}, {"cell": "clean Σ5(100) twist boundary", "dft_version": "0.2.0", "k_mesh": [6, 6, 3], "energy_eV": -54036.166328164334, "stress_GPa": [[-0.0822, -0.0, -0.0], [-0.0, -0.0822, -0.0], [-0.0, -0.0, 0.0607]], "total_site_moment_bohr_magnetons": 0.0, "start_made_by": "relaxation in the learned potential PET-OMat", "start_angstrom": {"symbols": ["Al", "Al", "Al", "Al", "Al", "Al", "Al", "Al", "Al", "Al", "Al", "Al", "Al", "Al", "Al", "Al", "Al", "Al", "Al", "Al", "Al", "Al", "Al", "Al", "Al", "Al", "Al", "Al", "Al", "Al", "Al", "Al", "Al", "Al", "Al", "Al", "Al", "Al", "Al", "Al", "Al", "Al", "Al", "Al", "Al", "Al", "Al", "Al", "Al", "Al", "Al", "Al", "Al", "Al", "Al", "Al", "Al", "Al", "Al", "Al", "Al", "Al", "Al", "Al", "Al", "Al", "Al", "Al", "Al", "Al", "Al", "Al", "Al", "Al", "Al", "Al", "Al", "Al", "Al", "Al", "Al", "Al", "Al", "Al", "Al", "Al", "Al", "Al", "Al", "Al", "Al", "Al", "Al", "Al", "Al", "Al", "Al", "Al", "Al", "Al"], "cell": [[8.470856, -2.823619, 0.0], [2.823619, 8.470856, 0.0], [0.0, 0.0, 20.58118]], "positions": [[8.517348, 2.844556, 16.66995], [2.781932, 2.82742, 16.66995], [2.834589, 5.615518, 16.66995], [8.473259, -2.81125, 16.311256], [8.464691, 0.056458, 16.66995], [9.920621, 4.264508, 18.564726], [4.254542, 4.212245, 18.564726], [7.044739, 1.459731, 18.564726], [1.37866, 1.407468, 18.564726], [9.885069, 1.424179, 18.669781], [8.473259, -2.81125, 0.010575], [8.441166, 0.01329, 0.010575], [8.47418, 2.868081, 0.010575], [2.8251, 2.803895, 0.010575], [2.858114, 5.658686, 0.010575], [1.37866, 1.407468, 2.037605], [9.885069, 1.424179, 1.93255], [9.920621, 4.264508, 2.037605], [4.254542, 4.212245, 2.037605], [7.044739, 1.459731, 2.037605], [2.781932, 2.82742, 3.932381], [2.834589, 5.615518, 3.932381], [5.64964, 2.835988, 4.291075], [8.464691, 0.056458, 3.932381], [8.517348, 2.844556, 3.932381], [3.141691, 6.536823, 14.222971], [8.15759, -0.864847, 14.222971], [7.596043, 3.151658, 14.222971], [9.885069, 1.424179, 14.581665], [3.703238, 2.520319, 14.222971], [7.943236, 1.160232, 12.328196], [1.678159, 2.305965, 12.328196], [9.621122, 3.366012, 12.328196], [3.356045, 4.511744, 12.328196], [5.64964, 2.835988, 12.22314], [9.885069, 1.424179, 10.301166], [3.654588, 2.527399, 10.301166], [3.13461, 6.488174, 10.301166], [8.16467, -0.816198, 10.301166], [7.644692, 3.144577, 10.301166], [3.356045, 4.511744, 8.274135], [8.473259, -2.81125, 8.379191], [7.943236, 1.160232, 8.274135], [1.678159, 2.305965, 8.274135], [9.621122, 3.366012, 8.274135], [8.15759, -0.864847, 6.37936], [7.596043, 3.151658, 6.37936], [9.885069, 1.424179, 6.020666], [3.703238, 2.520319, 6.37936], [3.141691, 6.536823, 6.37936], [2.870111, 0.020937, 16.66995], [8.42917, 5.651039, 16.66995], [5.658208, -0.03172, 16.66995], [5.64964, 2.835988, 16.311256], [5.641073, 5.703696, 16.66995], [4.273384, 1.44089, 18.564726], [7.078161, -1.434993, 18.564726], [4.22112, 7.106969, 18.564726], [7.025897, 4.231086, 18.564726], [4.237831, -1.39944, 18.669781], [5.64964, 2.835988, 0.010575], [5.617548, 5.660528, 0.010575], [2.826943, 0.044462, 0.010575], [8.472338, 5.627514, 0.010575], [5.681733, 0.011448, 0.010575], [7.025897, 4.231086, 2.037605], [4.237831, -1.39944, 1.93255], [4.273384, 1.44089, 2.037605], [7.078161, -1.434993, 2.037605], [4.22112, 7.106969, 2.037605], [8.42917, 5.651039, 3.932381], [5.658208, -0.03172, 3.932381], [0.002403, 0.012369, 4.291075], [5.641073, 5.703696, 3.932381], [2.870111, 0.020937, 3.932381], [5.96531, 0.889586, 14.222971], [5.333971, 4.782391, 14.222971], [1.948805, 0.328039, 14.222971], [4.237831, -1.39944, 14.581665], [9.350475, 5.343937, 14.222971], [5.119617, 6.80747, 12.328196], [7.325396, 5.129583, 12.328196], [3.973885, 0.542393, 12.328196], [6.179664, -1.135494, 12.328196], [0.002403, 0.012369, 12.22314], [4.237831, -1.39944, 10.301166], [9.301826, 5.351018, 10.301166], [5.958229, 0.840936, 10.301166], [5.341052, 4.83104, 10.301166], [1.997455, 0.320958, 10.301166], [6.179664, -1.135494, 8.274135], [5.64964, 2.835988, 8.379191], [5.119617, 6.80747, 8.274135], [7.325396, 5.129583, 8.274135], [3.973885, 0.542393, 8.274135], [5.333971, 4.782391, 6.37936], [1.948805, 0.328039, 6.37936], [4.237831, -1.39944, 6.020666], [9.350475, 5.343937, 6.37936], [5.96531, 0.889586, 6.37936]]}, "relaxed_by_dft_angstrom": {"symbols": ["Al", "Al", "Al", "Al", "Al", "Al", "Al", "Al", "Al", "Al", "Al", "Al", "Al", "Al", "Al", "Al", "Al", "Al", "Al", "Al", "Al", "Al", "Al", "Al", "Al", "Al", "Al", "Al", "Al", "Al", "Al", "Al", "Al", "Al", "Al", "Al", "Al", "Al", "Al", "Al", "Al", "Al", "Al", "Al", "Al", "Al", "Al", "Al", "Al", "Al", "Al", "Al", "Al", "Al", "Al", "Al", "Al", "Al", "Al", "Al", "Al", "Al", "Al", "Al", "Al", "Al", "Al", "Al", "Al", "Al", "Al", "Al", "Al", "Al", "Al", "Al", "Al", "Al", "Al", "Al", "Al", "Al", "Al", "Al", "Al", "Al", "Al", "Al", "Al", "Al", "Al", "Al", "Al", "Al", "Al", "Al", "Al", "Al", "Al", "Al"], "cell": [[8.470856, -2.823619, 0.0], [2.823619, 8.470856, 0.0], [0.0, 0.0, 20.58118]], "positions": [[8.516892, 2.835387, 16.662314], [2.782389, 2.836589, 16.662314], [2.825421, 5.615974, 16.662314], [8.473259, -2.811249, 16.359196], [8.47386, 0.056002, 16.662314], [9.909725, 4.260943, 18.573908], [4.250977, 4.223141, 18.573908], [7.048304, 1.448835, 18.573908], [1.389556, 1.411033, 18.573908], [9.885068, 1.424179, 18.658242], [8.473259, -2.811249, 0.010576], [8.453695, 0.012795, 0.010576], [8.473685, 2.855552, 0.010576], [2.825596, 2.816424, 0.010576], [2.845586, 5.659181, 0.010576], [1.389556, 1.411033, 2.028423], [9.885068, 1.424179, 1.944089], [9.909725, 4.260943, 2.028423], [4.250977, 4.223141, 2.028423], [7.048304, 1.448835, 2.028423], [2.782389, 2.836589, 3.940017], [2.825421, 5.615974, 3.940017], [5.64964, 2.835988, 4.243135], [8.47386, 0.056002, 3.940017], [8.516892, 2.835387, 3.940017], [3.134082, 6.541959, 14.230607], [8.165199, -0.869983, 14.230607], [7.590907, 3.144048, 14.230607], [9.885068, 1.424179, 14.533725], [3.708374, 2.527928, 14.230607], [7.933846, 1.153654, 12.319013], [1.684737, 2.296575, 12.319013], [9.614544, 3.375401, 12.319013], [3.365435, 4.518322, 12.319013], [5.64964, 2.835988, 12.234679], [9.885068, 1.424179, 10.301166], [3.66171, 2.53772, 10.301166], [3.12429, 6.495295, 10.301166], [8.174991, -0.823319, 10.301166], [7.637571, 3.134256, 10.301166], [3.365435, 4.518322, 8.283318], [8.473259, -2.811249, 8.367652], [7.933846, 1.153654, 8.283318], [1.684737, 2.296575, 8.283318], [9.614544, 3.375401, 8.283318], [8.165199, -0.869983, 6.371724], [7.590907, 3.144048, 6.371724], [9.885068, 1.424179, 6.068606], [3.708374, 2.527928, 6.371724], [3.134082, 6.541959, 6.371724], [2.869654, 0.011768, 16.662314], [8.429627, 5.660208, 16.662314], [5.649039, -0.031263, 16.662314], [5.64964, 2.835988, 16.359196], [5.650242, 5.703239, 16.662314], [4.262487, 1.437325, 18.573908], [7.074596, -1.424096, 18.573908], [4.224685, 7.096072, 18.573908], [7.036793, 4.234651, 18.573908], [4.237831, -1.39944, 18.658242], [5.64964, 2.835988, 0.010576], [5.630077, 5.660033, 0.010576], [2.826447, 0.031933, 0.010576], [8.472833, 5.640043, 0.010576], [5.669204, 0.011943, 0.010576], [7.036793, 4.234651, 2.028423], [4.237831, -1.39944, 1.944089], [4.262487, 1.437325, 2.028423], [7.074596, -1.424096, 2.028423], [4.224685, 7.096072, 2.028423], [8.429627, 5.660208, 3.940017], [5.649039, -0.031263, 3.940017], [0.002403, 0.01237, 4.243135], [5.650242, 5.703239, 3.940017], [2.869654, 0.011768, 3.940017], [5.957701, 0.894722, 14.230607], [5.34158, 4.777254, 14.230607], [1.943669, 0.32043, 14.230607], [4.237831, -1.39944, 14.533725], [9.355611, 5.351546, 14.230607], [5.110227, 6.800892, 12.319013], [7.331974, 5.120194, 12.319013], [3.967307, 0.551783, 12.319013], [6.189053, -1.128916, 12.319013], [0.002403, 0.01237, 12.234679], [4.237831, -1.39944, 10.301166], [9.308947, 5.361338, 10.301166], [5.947909, 0.848057, 10.301166], [5.351372, 4.823919, 10.301166], [1.990334, 0.310638, 10.301166], [6.189053, -1.128916, 8.283318], [5.64964, 2.835988, 8.367652], [5.110227, 6.800892, 8.283318], [7.331974, 5.120194, 8.283318], [3.967307, 0.551783, 8.283318], [5.34158, 4.777254, 6.371724], [1.943669, 0.32043, 6.371724], [4.237831, -1.39944, 6.068606], [9.355611, 5.351546, 6.371724], [5.957701, 0.894722, 6.371724]]}}, {"cell": "Σ5(100) twist boundary with one La", "site": "in place of one Al, with the grains slid, 12 neighbours at 3.06–3.11 Å and the next at 3.83", "energy_from_the_grain_eV": -1.343, "k_mesh": [6, 6, 3], "energy_eV": -59760.890015058736, "stress_GPa": [[-1.0988, -0.0002, -0.0048], [-0.0002, -1.1002, 0.0028], [-0.0048, 0.0028, -1.4499]], "total_site_moment_bohr_magnetons": 0.0, "start_made_by": "relaxation in the learned potential PET-OMat", "start_angstrom": {"symbols": ["Al", "Al", "Al", "Al", "Al", "Al", "Al", "Al", "Al", "Al", "Al", "Al", "Al", "Al", "Al", "Al", "Al", "Al", "Al", "Al", "Al", "Al", "Al", "Al", "Al", "Al", "Al", "Al", "Al", "Al", "Al", "Al", "Al", "Al", "Al", "Al", "Al", "Al", "Al", "Al", "Al", "Al", "Al", "Al", "Al", "Al", "La", "Al", "Al", "Al", "Al", "Al", "Al", "Al", "Al", "Al", "Al", "Al", "Al", "Al", "Al", "Al", "Al", "Al", "Al", "Al", "Al", "Al", "Al", "Al", "Al", "Al", "Al", "Al", "Al", "Al", "Al", "Al", "Al", "Al", "Al", "Al", "Al", "Al", "Al", "Al", "Al", "Al", "Al", "Al", "Al", "Al", "Al", "Al", "Al", "Al", "Al", "Al", "Al", "Al"], "cell": [[8.470856, -2.823619, 0.0], [2.823619, 8.470856, 0.0], [0.0, 0.0, 20.58118]], "positions": [[8.705942, 2.256019, 16.672559], [3.121964, 2.231075, 16.669657], [3.099934, 5.098809, 16.328263], [8.743931, -3.31968, 16.725206], [8.818329, -0.536937, 16.669657], [10.17419, 3.64759, 18.559393], [4.50041, 3.732825, 18.559393], [7.312703, 0.835095, 18.559393], [1.708184, 0.866488, 18.660593], [10.207538, 0.884185, 18.538203], [8.716824, -3.369073, -0.034365], [8.772287, -0.509876, -0.034365], [8.75004, 2.243509, -0.026382], [3.149117, 2.283819, -0.034365], [3.096583, 5.098856, -0.024114], [1.708184, 0.866488, 1.862165], [10.185351, 0.868599, 1.969876], [10.183622, 3.651393, 1.959647], [4.490979, 3.729022, 1.959647], [7.316506, 0.825663, 1.959647], [3.057367, 2.262156, 3.86836], [3.099934, 5.098809, 4.116433], [5.842277, 2.245663, 3.830978], [8.787248, -0.601535, 3.86836], [8.784951, 2.175126, 3.886527], [2.791662, 7.041731, 14.266137], [7.878571, -0.244189, 14.266137], [7.339394, 3.678935, 14.614781], [9.637848, 1.944473, 14.216462], [3.424065, 3.167716, 14.266137], [7.587572, 1.726795, 12.392194], [1.429685, 2.783397, 12.368741], [9.291124, 3.948359, 12.392194], [3.118486, 5.104928, 12.260233], [5.391356, 3.434113, 12.412917], [9.589572, 1.942328, 10.402102], [3.394817, 3.0953, 10.369122], [2.820174, 7.11883, 10.369122], [7.956405, -0.277384, 10.369122], [7.33742, 3.676226, 10.455791], [3.118486, 5.104928, 8.498961], [8.236262, -2.163923, 8.255706], [7.609134, 1.670545, 8.468747], [1.500638, 2.785422, 8.276429], [9.347374, 3.969921, 8.468747], [7.998473, -0.020019, 6.299972], [7.339394, 3.678935, 6.124526], [9.939105, 1.881622, 6.402138], [3.648234, 3.047814, 6.299972], [2.567492, 7.161633, 6.299972], [3.055818, -0.570458, 16.669657], [8.766344, 5.057581, 16.672559], [5.923552, -0.548427, 16.328263], [5.92317, 2.324671, 16.728108], [5.991824, 5.107443, 16.672559], [4.531277, 0.81997, 18.558926], [7.319704, -1.91041, 18.558926], [4.485081, 6.478008, 18.558926], [7.35542, 3.690106, 18.65695], [4.556298, -1.943758, 18.53867], [5.914012, 2.280527, -0.026382], [5.95103, 5.116556, -0.026382], [3.105165, -0.600916, -0.034365], [8.775548, 5.105077, -0.026382], [5.920201, -0.548382, -0.024114], [7.35542, 3.690106, 1.943036], [4.552495, -1.934327, 1.98037], [4.515691, 0.842157, 1.949153], [7.33529, -1.932598, 1.949153], [4.507269, 6.493594, 1.949153], [8.847237, 5.13659, 3.886527], [5.923552, -0.548427, 4.116433], [0.337673, -0.527142, 3.812811], [5.912815, 5.188336, 3.886527], [3.086899, -0.505861, 3.86836], [5.59485, 1.398357, 14.272011], [5.058816, 5.423479, 14.272011], [1.692157, 0.855316, 14.606751], [3.994474, -0.858716, 14.210588], [9.091731, 5.987471, 14.272011], [4.785705, 7.397345, 12.368741], [7.098674, 5.630329, 12.392194], [3.620574, 1.146493, 12.368741], [5.942105, -0.542309, 12.260233], [-0.232568, 0.588742, 12.389464], [3.919349, -0.827494, 10.369122], [9.09585, 5.941902, 10.402102], [5.589997, 1.448606, 10.402102], [5.109801, 5.423651, 10.402102], [1.690184, 0.852608, 10.312688], [5.942105, -0.542309, 8.498961], [5.335107, 3.412551, 8.448024], [4.714751, 7.39532, 8.276429], [7.077112, 5.686578, 8.468747], [3.622599, 1.07554, 8.276429], [4.75756, 5.48633, 6.346589], [1.692157, 0.855316, 5.985954], [3.874572, -1.082885, 6.355521], [9.154582, 6.288727, 6.346589], [5.531999, 1.0971, 6.346589]]}, "relaxed_by_dft_angstrom": {"symbols": ["Al", "Al", "Al", "Al", "Al", "Al", "Al", "Al", "Al", "Al", "Al", "Al", "Al", "Al", "Al", "Al", "Al", "Al", "Al", "Al", "Al", "Al", "Al", "Al", "Al", "Al", "Al", "Al", "Al", "Al", "Al", "Al", "Al", "Al", "Al", "Al", "Al", "Al", "Al", "Al", "Al", "Al", "Al", "Al", "Al", "Al", "La", "Al", "Al", "Al", "Al", "Al", "Al", "Al", "Al", "Al", "Al", "Al", "Al", "Al", "Al", "Al", "Al", "Al", "Al", "Al", "Al", "Al", "Al", "Al", "Al", "Al", "Al", "Al", "Al", "Al", "Al", "Al", "Al", "Al", "Al", "Al", "Al", "Al", "Al", "Al", "Al", "Al", "Al", "Al", "Al", "Al", "Al", "Al", "Al", "Al", "Al", "Al", "Al", "Al"], "cell": [[8.470856, -2.823619, 0.0], [2.823619, 8.470856, 0.0], [0.0, 0.0, 20.58118]], "positions": [[8.707887, 2.272963, 16.665482], [3.115105, 2.225251, 16.667033], [3.106755, 5.097672, 16.373588], [8.754672, -3.325559, 16.669732], [8.804427, -0.547451, 16.669986], [10.179697, 3.658805, 18.55787], [4.510617, 3.711805, 18.559201], [7.320409, 0.851786, 18.559942], [1.699393, 0.862037, 18.639051], [10.195007, 0.879119, 18.560309], [8.732309, -3.367039, -0.030218], [8.764176, -0.526238, -0.029999], [8.753583, 2.263414, -0.015205], [3.134764, 2.269109, -0.030171], [3.10818, 5.098258, -0.023378], [1.698817, 0.861784, 1.902724], [10.191066, 0.854617, 1.964506], [10.197, 3.662997, 1.971172], [4.490172, 3.70816, 1.971339], [7.322672, 0.832376, 1.970998], [3.067253, 2.244879, 3.901777], [3.108465, 5.09674, 4.139414], [5.860416, 2.231937, 3.850754], [8.783236, -0.594382, 3.900569], [8.800539, 2.198077, 3.853462], [2.798581, 7.03785, 14.258853], [7.86932, -0.237867, 14.259456], [7.341801, 3.685052, 14.557304], [9.641913, 1.963312, 14.259578], [3.415123, 3.1631, 14.2563], [7.608695, 1.734065, 12.370392], [1.419554, 2.806043, 12.365154], [9.29846, 3.954708, 12.368278], [3.109854, 5.101101, 12.277572], [5.390633, 3.422546, 12.37086], [9.598856, 1.965468, 10.375834], [3.391246, 3.098891, 10.359432], [2.82573, 7.100736, 10.358402], [7.936631, -0.266031, 10.356742], [7.344155, 3.686075, 10.387753], [3.10928, 5.098398, 8.443521], [8.228311, -2.192869, 8.306946], [7.626523, 1.685967, 8.429593], [1.46502, 2.799688, 8.306613], [9.347053, 3.96788, 8.429887], [7.939447, -0.083065, 6.352041], [7.344682, 3.687374, 6.097888], [9.853199, 1.873381, 6.360671], [3.570833, 3.094132, 6.353653], [2.643767, 7.107413, 6.351191], [3.061643, -0.555408, 16.667819], [8.757771, 5.047752, 16.664482], [5.930061, -0.550085, 16.372618], [5.934826, 2.322135, 16.66745], [5.981228, 5.09484, 16.668326], [4.538706, 0.835398, 18.560278], [7.327217, -1.935985, 18.560843], [4.496562, 6.49181, 18.562357], [7.347129, 3.685792, 18.641666], [4.548026, -1.951704, 18.557832], [5.923754, 2.277245, -0.015372], [5.936893, 5.1054, -0.014523], [3.103578, -0.575647, -0.030196], [8.766643, 5.095937, -0.015637], [5.932085, -0.548517, -0.024248], [7.345269, 3.68492, 1.97207], [4.543874, -1.931971, 1.970838], [4.513926, 0.838519, 1.964257], [7.352164, -1.938621, 1.962904], [4.498019, 6.516915, 1.963503], [8.831935, 5.142348, 3.851194], [5.932488, -0.547943, 4.13877], [0.328622, -0.523579, 3.901612], [5.889156, 5.171042, 3.849825], [3.081997, -0.507886, 3.901804], [5.616523, 1.391027, 14.261866], [5.046279, 5.415284, 14.262725], [1.69544, 0.862385, 14.555323], [3.995427, -0.855402, 14.256911], [9.067323, 5.986023, 14.258808], [4.796477, 7.392538, 12.365509], [7.077793, 5.640119, 12.370051], [3.640448, 1.140955, 12.36417], [5.933, -0.547144, 12.275286], [-0.246823, 0.588108, 12.364848], [3.932212, -0.833595, 10.359041], [9.066027, 5.942146, 10.373353], [5.620778, 1.434173, 10.373449], [5.091181, 5.40802, 10.3745], [1.699804, 0.861758, 10.334056], [5.93176, -0.547068, 8.442466], [5.342135, 3.405845, 8.429399], [4.751955, 7.396285, 8.305382], [7.063821, 5.689291, 8.428841], [3.635888, 1.094747, 8.305597], [4.834467, 5.505534, 6.356398], [1.695093, 0.862845, 6.064374], [3.92608, -1.009021, 6.353292], [9.159246, 6.198532, 6.357535], [5.528973, 1.180032, 6.357362]]}}], "run_times": ["r²SCAN equation of state in the DFT code (1 atoms): 5 s on 16 vCPUs (AMD EPYC).", "vibrations with the learned potential PET-OMat (108 atoms): 67 s on 16 vCPUs (Intel Xeon).", "search for sites, and vibrations, with the learned potential PET-OMat, 4 runs (88 to 108 atoms): 88 to 261 s each on 16 vCPUs (Intel Xeon).", "r²SCAN relaxation, 14 runs (88 to 108 atoms): 35 to 622 s each on 16 vCPUs (AMD EPYC, Intel Xeon).", "search for the boundary's structure with the learned potential PET-OMat, 3 runs (88 to 100 atoms): 37 to 52 s each on 16 vCPUs (Intel Xeon)."]}